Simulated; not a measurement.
{"material": "Na in Mo at 550 K", "family": "solutes at the grain boundaries of liners, plugs and other chip metals", "design": {"metal": "Mo", "solute": "Na", "kelvin": 550}, "subject": "A solute's segregation to high-angle grain boundaries of a metal", "method": "The DFT code: r²SCAN with PAW at 420 eV and Gaussian smearing of 0.2 eV, extrapolated to none, with spin where the host is Co, and a starting spin on solutes that may keep one. One solute lies in a crystal of 96 to 128 atoms, or at one of three high-angle boundaries in a periodic bicrystal of 80 to 112. The learned potential PET-OMat (or PET-MAD, for Ti, and for O and F in Co, Mo and W) picks up to four sites at each, and DFT relaxes them. The boundaries' widths, the harmonic vibrations and the thermal expansion come from such a potential. White and Coghlan's isotherm combines the sites. Each energy is corrected, from DFT's stress, for the strain that the cell would release if the grain could swell or the boundary widen. The boundary's stiffness is the potential's.", "check_against_measurements": {"summary": "No usable free energy of one solute was found measured in any of these metals, so the checks are on others. On fourteen pairs in Cu, Ni, Al, Pt and Nb, the change between two solutes was 0.28 eV off, against 0.46 for predicting no change, and on ten in Fe it was 0.55 against 0.35, mostly since P and S were 1.1 and 0.7 eV too strong, with nearly every large change in the right direction. The measured values were about 0.6 of ours, so the error grows with the strength. Four pairs in hcp metals were checked, which is too few for a verdict. Ca and Y in Mg (−0.37 and −0.25 eV) were near the −0.32 and −0.27 that we derived from single boundaries' profiles (Mouhib 2024, whose own value from the peak is about −0.16, and Robson 2016). Co and Cr in Zr were too strong by 1.2 and 0.5 eV, against tracer diffusion's −0.07 and 0 (Corvalán Moya 2007), and the cause is unchecked. In an as-grown Ru film, which needn't be at equilibrium, one impurity that segregates in our calculation wasn't enriched at the boundaries (Wang and co-workers). Nothing checks the deepest site or the added volume, and the clean boundaries' energies, which the reports print, failed a check against hot metals, by threefold in W and Mo.", "properties": {"free energy of segregation to the boundaries": {"bar": "unchecked", "least_change_taken_as_resolved": "0.7 eV"}}, "failed": {"a clean boundary's energy": "an error in a change of 0.60 in the logarithm, against a bar of 0.30 and 0.50 for predicting no change"}}, "limits": "Three ordered boundaries stand for a polycrystal's. The sites fill independently, so solutes neither attract nor repel one another, beyond their own images 5 to 10 Å away. Whether the solute would dissolve or precipitate isn't tested. A site is set aside if the boundary rebuilds around it and stays so without the solute. In the small cell one grain can slide about 1 Å towards a solute. Such sites are kept, and their number is rough. A solute with no preference comes out near −0.05 eV, since the sites that are counted can make several monolayers. The boundaries in Ti, hcp Co and Au include twins or other boundaries of low energy, since some that are more general rebuild in the potential. r²SCAN in the DFT code gives hcp Co a fault of −75 mJ/m², against a measured 27 (Korner 1983), and magnetises Pd, which is held nonmagnetic here. The causes are unchecked. A solute with spin starts from one state in each cell, and no lower one is sought. In test cells of non-magnetic metals, of which only Cu's had a grain boundary, other starts lowered none by more than 0.13 eV, except Co in Au (0.7 eV). At the twist boundaries of Ti and hcp Co, the k-mesh lacks some of the cell's symmetry along its long axis, which the DFT code may warn of. The effect wasn't measured.", "values": [{"property": "volume that one dissolved atom adds", "value": 1.361, "unit": "Å³"}, {"property": "free energy of segregation to the boundaries", "value": -1.03, "unit": "eV"}, {"property": "segregation energy at the deepest site that was calculated", "value": -1.19, "unit": "eV"}], "free_energy_of_segregation_eV_by_kelvin": {"400": -1.058, "500": -1.039, "600": -1.023, "700": -1.015, "800": -1.013, "900": -1.016}, "report": "Mo is bcc here, with a = 3.151 Å and a bulk modulus of 271 GPa.\nIn the grain, Na (in place of one Mo, 14 neighbours at 2.78–3.14 Å and the next at 4.46) changes the volume by +1.36 Å³, or +9% of one Mo atom's. The learned potential PET-OMat relaxed that cell, and r²SCAN relaxed it further.\nThe energy to move one Na from the grain to each site, without vibrations, so that a negative one attracts it. The learned potential PET-OMat picked and first relaxed these sites, and r²SCAN in the DFT code relaxed them further wherever its forces asked for that. A site's number names a place in that clean boundary, and is the same for every solute in this metal. Its count can take in other sites that are nearly alike.\n  Σ3(111) tilt, clean 2.05 J/m² at 0 K:\n    -1.10 eV, counted as 5.8 sites/nm² (in place of one Mo, 0.0 Å from site 3, 14 neighbours at 2.86–3.30 Å and the next at 4.45)\n    -0.74 eV, counted as 11.6 sites/nm² (in place of one Mo, 0.4 Å from site 2, 3 neighbours at 2.71–2.73 Å and the next at 2.93)\n  Σ5(310) tilt, clean 1.83 J/m² at 0 K:\n    -0.67 eV, counted as 6.4 sites/nm² (in place of one Mo, 0.1 Å from site 1, 14 neighbours at 2.68–3.35 Å and the next at 4.06)\n    -0.50 eV, counted as 12.7 sites/nm² (in place of one Mo, 0.1 Å from site 2, with like sites only 2.54 Å apart, 13 neighbours at 2.56–3.25 Å and the next at 3.80)\n    -0.21 eV, counted as 12.7 sites/nm² (in place of one Mo, 0.1 Å from site 3, 13 neighbours at 2.68–3.22 Å and the next at 3.86)\n  Σ5(210) tilt, clean 2.24 J/m² at 0 K:\n    -1.19 eV, counted as 4.5 sites/nm² (in place of one Mo, 0.2 Å from site 3, 12 neighbours at 2.57–3.30 Å and the next at 3.76)\n    -1.13 eV, counted as 4.5 sites/nm² (in place of one Mo, 0.1 Å from site 4, 12 neighbours at 2.56–3.31 Å and the next at 3.76)\n    -1.09 eV, counted as 4.5 sites/nm² (in place of one Mo, 0.2 Å from site 2, 16 neighbours at 2.88–3.62 Å and the next at 4.49)\n    Sites set aside, since the metal stayed rebuilt in the potential once the solute was gone: 1.\nTo the three boundaries together, at 550 K and a quarter of a monolayer, the free energy of segregation is -1.03 eV. It would be -1.06 without the vibrations and thermal expansion, which are the learned potential's, on the structures that it relaxed.", "cells": [{"cell": "clean grain", "k_mesh": [6, 6, 6], "energy_eV": -635852.1504372944, "stress_GPa": [[0.0661, 0.0, -0.0], [0.0, 0.0661, 0.0], [-0.0, 0.0, 0.0661]], "total_site_moment_bohr_magnetons": 0.0, "start_made_by": "the ideal lattice", "start_angstrom": {"symbols": ["Mo", "Mo", "Mo", "Mo", "Mo", "Mo", "Mo", "Mo", "Mo", "Mo", "Mo", "Mo", "Mo", "Mo", "Mo", "Mo", "Mo", "Mo", "Mo", "Mo", "Mo", "Mo", "Mo", "Mo", "Mo", "Mo", "Mo", "Mo", "Mo", "Mo", "Mo", "Mo", "Mo", "Mo", "Mo", "Mo", "Mo", "Mo", "Mo", "Mo", "Mo", "Mo", "Mo", "Mo", "Mo", "Mo", "Mo", "Mo", "Mo", "Mo", "Mo", "Mo", "Mo", "Mo", "Mo", "Mo", "Mo", "Mo", "Mo", "Mo", "Mo", "Mo", "Mo", "Mo", "Mo", "Mo", "Mo", "Mo", "Mo", "Mo", "Mo", "Mo", "Mo", "Mo", "Mo", "Mo", "Mo", "Mo", "Mo", "Mo", "Mo", "Mo", "Mo", "Mo", "Mo", "Mo", "Mo", "Mo", "Mo", "Mo", "Mo", "Mo", "Mo", "Mo", "Mo", "Mo", "Mo", "Mo", "Mo", "Mo", "Mo", "Mo", "Mo", "Mo", "Mo", "Mo", "Mo", "Mo", "Mo", "Mo", "Mo", "Mo", "Mo", "Mo", "Mo", "Mo", "Mo", "Mo", "Mo", "Mo", "Mo", "Mo", "Mo", "Mo", "Mo", "Mo", "Mo", "Mo"], "cell": [[12.6044, 0.0, 0.0], [0.0, 12.6044, 0.0], [0.0, 0.0, 12.6044]], "positions": [[0.0, 0.0, 0.0], [1.57555, 1.57555, 1.57555], [0.0, 0.0, 3.1511], [1.57555, 1.57555, 4.72665], [0.0, 0.0, 6.3022], [1.57555, 1.57555, 7.87775], [0.0, 0.0, 9.4533], [1.57555, 1.57555, 11.02885], [0.0, 3.1511, 0.0], [1.57555, 4.72665, 1.57555], [0.0, 3.1511, 3.1511], [1.57555, 4.72665, 4.72665], [0.0, 3.1511, 6.3022], [1.57555, 4.72665, 7.87775], [0.0, 3.1511, 9.4533], [1.57555, 4.72665, 11.02885], [0.0, 6.3022, 0.0], [1.57555, 7.87775, 1.57555], [0.0, 6.3022, 3.1511], [1.57555, 7.87775, 4.72665], [0.0, 6.3022, 6.3022], [1.57555, 7.87775, 7.87775], [0.0, 6.3022, 9.4533], [1.57555, 7.87775, 11.02885], [0.0, 9.4533, 0.0], [1.57555, 11.02885, 1.57555], [0.0, 9.4533, 3.1511], [1.57555, 11.02885, 4.72665], [0.0, 9.4533, 6.3022], [1.57555, 11.02885, 7.87775], [0.0, 9.4533, 9.4533], [1.57555, 11.02885, 11.02885], [3.1511, 0.0, 0.0], [4.72665, 1.57555, 1.57555], [3.1511, 0.0, 3.1511], [4.72665, 1.57555, 4.72665], [3.1511, 0.0, 6.3022], [4.72665, 1.57555, 7.87775], [3.1511, 0.0, 9.4533], [4.72665, 1.57555, 11.02885], [3.1511, 3.1511, 0.0], [4.72665, 4.72665, 1.57555], [3.1511, 3.1511, 3.1511], [4.72665, 4.72665, 4.72665], [3.1511, 3.1511, 6.3022], [4.72665, 4.72665, 7.87775], [3.1511, 3.1511, 9.4533], [4.72665, 4.72665, 11.02885], [3.1511, 6.3022, 0.0], [4.72665, 7.87775, 1.57555], [3.1511, 6.3022, 3.1511], [4.72665, 7.87775, 4.72665], [3.1511, 6.3022, 6.3022], [4.72665, 7.87775, 7.87775], [3.1511, 6.3022, 9.4533], [4.72665, 7.87775, 11.02885], [3.1511, 9.4533, 0.0], [4.72665, 11.02885, 1.57555], [3.1511, 9.4533, 3.1511], [4.72665, 11.02885, 4.72665], [3.1511, 9.4533, 6.3022], [4.72665, 11.02885, 7.87775], [3.1511, 9.4533, 9.4533], [4.72665, 11.02885, 11.02885], [6.3022, 0.0, 0.0], [7.87775, 1.57555, 1.57555], [6.3022, 0.0, 3.1511], [7.87775, 1.57555, 4.72665], [6.3022, 0.0, 6.3022], [7.87775, 1.57555, 7.87775], [6.3022, 0.0, 9.4533], [7.87775, 1.57555, 11.02885], [6.3022, 3.1511, 0.0], [7.87775, 4.72665, 1.57555], [6.3022, 3.1511, 3.1511], [7.87775, 4.72665, 4.72665], [6.3022, 3.1511, 6.3022], [7.87775, 4.72665, 7.87775], [6.3022, 3.1511, 9.4533], [7.87775, 4.72665, 11.02885], [6.3022, 6.3022, 0.0], [7.87775, 7.87775, 1.57555], [6.3022, 6.3022, 3.1511], [7.87775, 7.87775, 4.72665], [6.3022, 6.3022, 6.3022], [7.87775, 7.87775, 7.87775], [6.3022, 6.3022, 9.4533], [7.87775, 7.87775, 11.02885], [6.3022, 9.4533, 0.0], [7.87775, 11.02885, 1.57555], [6.3022, 9.4533, 3.1511], [7.87775, 11.02885, 4.72665], [6.3022, 9.4533, 6.3022], [7.87775, 11.02885, 7.87775], [6.3022, 9.4533, 9.4533], [7.87775, 11.02885, 11.02885], [9.4533, 0.0, 0.0], [11.02885, 1.57555, 1.57555], [9.4533, 0.0, 3.1511], [11.02885, 1.57555, 4.72665], [9.4533, 0.0, 6.3022], [11.02885, 1.57555, 7.87775], [9.4533, 0.0, 9.4533], [11.02885, 1.57555, 11.02885], [9.4533, 3.1511, 0.0], [11.02885, 4.72665, 1.57555], [9.4533, 3.1511, 3.1511], [11.02885, 4.72665, 4.72665], [9.4533, 3.1511, 6.3022], [11.02885, 4.72665, 7.87775], [9.4533, 3.1511, 9.4533], [11.02885, 4.72665, 11.02885], [9.4533, 6.3022, 0.0], [11.02885, 7.87775, 1.57555], [9.4533, 6.3022, 3.1511], [11.02885, 7.87775, 4.72665], [9.4533, 6.3022, 6.3022], [11.02885, 7.87775, 7.87775], [9.4533, 6.3022, 9.4533], [11.02885, 7.87775, 11.02885], [9.4533, 9.4533, 0.0], [11.02885, 11.02885, 1.57555], [9.4533, 9.4533, 3.1511], [11.02885, 11.02885, 4.72665], [9.4533, 9.4533, 6.3022], [11.02885, 11.02885, 7.87775], [9.4533, 9.4533, 9.4533], [11.02885, 11.02885, 11.02885]]}, "relaxed_by_dft_angstrom": {"symbols": ["Mo", "Mo", "Mo", "Mo", "Mo", "Mo", "Mo", "Mo", "Mo", "Mo", "Mo", "Mo", "Mo", "Mo", "Mo", "Mo", "Mo", "Mo", "Mo", "Mo", "Mo", "Mo", "Mo", "Mo", "Mo", "Mo", "Mo", "Mo", "Mo", "Mo", "Mo", "Mo", "Mo", "Mo", "Mo", "Mo", "Mo", "Mo", "Mo", "Mo", "Mo", "Mo", "Mo", "Mo", "Mo", "Mo", "Mo", "Mo", "Mo", "Mo", "Mo", "Mo", "Mo", "Mo", "Mo", "Mo", "Mo", "Mo", "Mo", "Mo", "Mo", "Mo", "Mo", "Mo", "Mo", "Mo", "Mo", "Mo", "Mo", "Mo", "Mo", "Mo", "Mo", "Mo", "Mo", "Mo", "Mo", "Mo", "Mo", "Mo", "Mo", "Mo", "Mo", "Mo", "Mo", "Mo", "Mo", "Mo", "Mo", "Mo", "Mo", "Mo", "Mo", "Mo", "Mo", "Mo", "Mo", "Mo", "Mo", "Mo", "Mo", "Mo", "Mo", "Mo", "Mo", "Mo", "Mo", "Mo", "Mo", "Mo", "Mo", "Mo", "Mo", "Mo", "Mo", "Mo", "Mo", "Mo", "Mo", "Mo", "Mo", "Mo", "Mo", "Mo", "Mo", "Mo", "Mo", "Mo"], "cell": [[12.6044, 0.0, 0.0], [0.0, 12.6044, 0.0], [0.0, 0.0, 12.6044]], "positions": [[0.0, 0.0, 0.0], [1.57555, 1.57555, 1.57555], [0.0, 0.0, 3.1511], [1.57555, 1.57555, 4.72665], [0.0, 0.0, 6.3022], [1.57555, 1.57555, 7.87775], [0.0, 0.0, 9.4533], [1.57555, 1.57555, 11.02885], [0.0, 3.1511, 0.0], [1.57555, 4.72665, 1.57555], [0.0, 3.1511, 3.1511], [1.57555, 4.72665, 4.72665], [0.0, 3.1511, 6.3022], [1.57555, 4.72665, 7.87775], [0.0, 3.1511, 9.4533], [1.57555, 4.72665, 11.02885], [0.0, 6.3022, 0.0], [1.57555, 7.87775, 1.57555], [0.0, 6.3022, 3.1511], [1.57555, 7.87775, 4.72665], [0.0, 6.3022, 6.3022], [1.57555, 7.87775, 7.87775], [0.0, 6.3022, 9.4533], [1.57555, 7.87775, 11.02885], [0.0, 9.4533, 0.0], [1.57555, 11.02885, 1.57555], [0.0, 9.4533, 3.1511], [1.57555, 11.02885, 4.72665], [0.0, 9.4533, 6.3022], [1.57555, 11.02885, 7.87775], [0.0, 9.4533, 9.4533], [1.57555, 11.02885, 11.02885], [3.1511, 0.0, 0.0], [4.72665, 1.57555, 1.57555], [3.1511, 0.0, 3.1511], [4.72665, 1.57555, 4.72665], [3.1511, 0.0, 6.3022], [4.72665, 1.57555, 7.87775], [3.1511, 0.0, 9.4533], [4.72665, 1.57555, 11.02885], [3.1511, 3.1511, 0.0], [4.72665, 4.72665, 1.57555], [3.1511, 3.1511, 3.1511], [4.72665, 4.72665, 4.72665], [3.1511, 3.1511, 6.3022], [4.72665, 4.72665, 7.87775], [3.1511, 3.1511, 9.4533], [4.72665, 4.72665, 11.02885], [3.1511, 6.3022, 0.0], [4.72665, 7.87775, 1.57555], [3.1511, 6.3022, 3.1511], [4.72665, 7.87775, 4.72665], [3.1511, 6.3022, 6.3022], [4.72665, 7.87775, 7.87775], [3.1511, 6.3022, 9.4533], [4.72665, 7.87775, 11.02885], [3.1511, 9.4533, 0.0], [4.72665, 11.02885, 1.57555], [3.1511, 9.4533, 3.1511], [4.72665, 11.02885, 4.72665], [3.1511, 9.4533, 6.3022], [4.72665, 11.02885, 7.87775], [3.1511, 9.4533, 9.4533], [4.72665, 11.02885, 11.02885], [6.3022, 0.0, 0.0], [7.87775, 1.57555, 1.57555], [6.3022, 0.0, 3.1511], [7.87775, 1.57555, 4.72665], [6.3022, 0.0, 6.3022], [7.87775, 1.57555, 7.87775], [6.3022, 0.0, 9.4533], [7.87775, 1.57555, 11.02885], [6.3022, 3.1511, 0.0], [7.87775, 4.72665, 1.57555], [6.3022, 3.1511, 3.1511], [7.87775, 4.72665, 4.72665], [6.3022, 3.1511, 6.3022], [7.87775, 4.72665, 7.87775], [6.3022, 3.1511, 9.4533], [7.87775, 4.72665, 11.02885], [6.3022, 6.3022, 0.0], [7.87775, 7.87775, 1.57555], [6.3022, 6.3022, 3.1511], [7.87775, 7.87775, 4.72665], [6.3022, 6.3022, 6.3022], [7.87775, 7.87775, 7.87775], [6.3022, 6.3022, 9.4533], [7.87775, 7.87775, 11.02885], [6.3022, 9.4533, 0.0], [7.87775, 11.02885, 1.57555], [6.3022, 9.4533, 3.1511], [7.87775, 11.02885, 4.72665], [6.3022, 9.4533, 6.3022], [7.87775, 11.02885, 7.87775], [6.3022, 9.4533, 9.4533], [7.87775, 11.02885, 11.02885], [9.4533, 0.0, 0.0], [11.02885, 1.57555, 1.57555], [9.4533, 0.0, 3.1511], [11.02885, 1.57555, 4.72665], [9.4533, 0.0, 6.3022], [11.02885, 1.57555, 7.87775], [9.4533, 0.0, 9.4533], [11.02885, 1.57555, 11.02885], [9.4533, 3.1511, 0.0], [11.02885, 4.72665, 1.57555], [9.4533, 3.1511, 3.1511], [11.02885, 4.72665, 4.72665], [9.4533, 3.1511, 6.3022], [11.02885, 4.72665, 7.87775], [9.4533, 3.1511, 9.4533], [11.02885, 4.72665, 11.02885], [9.4533, 6.3022, 0.0], [11.02885, 7.87775, 1.57555], [9.4533, 6.3022, 3.1511], [11.02885, 7.87775, 4.72665], [9.4533, 6.3022, 6.3022], [11.02885, 7.87775, 7.87775], [9.4533, 6.3022, 9.4533], [11.02885, 7.87775, 11.02885], [9.4533, 9.4533, 0.0], [11.02885, 11.02885, 1.57555], [9.4533, 9.4533, 3.1511], [11.02885, 11.02885, 4.72665], [9.4533, 9.4533, 6.3022], [11.02885, 11.02885, 7.87775], [9.4533, 9.4533, 9.4533], [11.02885, 11.02885, 11.02885]]}}, {"cell": "grain with one Na", "site": "in place of one Mo, 14 neighbours at 2.78–3.14 Å and the next at 4.46", "energy_from_the_grain_eV": 0.0, "k_mesh": [6, 6, 6], "energy_eV": -632369.913051241, "stress_GPa": [[-0.1179, -0.0, -0.0], [-0.0, -0.1179, -0.0], [-0.0, -0.0, -0.1179]], "total_site_moment_bohr_magnetons": 0.0, "start_made_by": "relaxation in the learned potential PET-OMat", "start_angstrom": {"symbols": ["Na", "Mo", "Mo", "Mo", "Mo", "Mo", "Mo", "Mo", "Mo", "Mo", "Mo", "Mo", "Mo", "Mo", "Mo", "Mo", "Mo", "Mo", "Mo", "Mo", "Mo", "Mo", "Mo", "Mo", "Mo", "Mo", "Mo", "Mo", "Mo", "Mo", "Mo", "Mo", "Mo", "Mo", "Mo", "Mo", "Mo", "Mo", "Mo", "Mo", "Mo", "Mo", "Mo", "Mo", "Mo", "Mo", "Mo", "Mo", "Mo", "Mo", "Mo", "Mo", "Mo", "Mo", "Mo", "Mo", "Mo", "Mo", "Mo", "Mo", "Mo", "Mo", "Mo", "Mo", "Mo", "Mo", "Mo", "Mo", "Mo", "Mo", "Mo", "Mo", "Mo", "Mo", "Mo", "Mo", "Mo", "Mo", "Mo", "Mo", "Mo", "Mo", "Mo", "Mo", "Mo", "Mo", "Mo", "Mo", "Mo", "Mo", "Mo", "Mo", "Mo", "Mo", "Mo", "Mo", "Mo", "Mo", "Mo", "Mo", "Mo", "Mo", "Mo", "Mo", "Mo", "Mo", "Mo", "Mo", "Mo", "Mo", "Mo", "Mo", "Mo", "Mo", "Mo", "Mo", "Mo", "Mo", "Mo", "Mo", "Mo", "Mo", "Mo", "Mo", "Mo", "Mo", "Mo", "Mo"], "cell": [[12.6044, 0.0, 0.0], [0.0, 12.6044, 0.0], [0.0, 0.0, 12.6044]], "positions": [[0.000457, 0.001355, 0.004553], [1.607928, 1.608827, 1.612024], [0.000457, 0.001355, 3.14805], [1.575703, 1.576601, 4.739268], [0.000457, 0.001355, 6.306753], [1.575703, 1.576601, 7.874237], [0.000457, 0.001355, 9.465456], [1.607928, 1.608827, 11.001482], [0.000457, 3.144852, 0.004553], [1.575703, 4.736071, 1.579798], [0.000457, 3.154226, 3.157423], [1.575409, 4.727224, 4.730421], [0.000457, 3.151679, 6.306753], [1.575409, 4.727224, 7.883084], [0.000457, 3.154226, 9.456082], [1.575703, 4.736071, 11.033707], [0.000457, 6.303555, 0.004553], [1.575703, 7.87104, 1.579798], [0.000457, 6.303555, 3.154876], [1.575409, 7.879887, 4.730421], [0.000457, 6.303555, 6.306753], [1.575409, 7.879887, 7.883084], [0.000457, 6.303555, 9.458629], [1.575703, 7.87104, 11.033707], [0.000457, 9.462258, 0.004553], [1.607928, 10.998284, 1.612024], [0.000457, 9.452885, 3.157423], [1.575703, 11.03051, 4.739268], [0.000457, 9.455432, 6.306753], [1.575703, 11.03051, 7.874237], [0.000457, 9.452885, 9.456082], [1.607928, 10.998284, 11.001482], [3.143954, 0.001355, 0.004553], [4.735173, 1.576601, 1.579798], [3.153328, 0.001355, 3.157423], [4.726326, 1.576307, 4.730421], [3.150781, 0.001355, 6.306753], [4.726326, 1.576307, 7.883084], [3.153328, 0.001355, 9.456082], [4.735173, 1.576601, 11.033707], [3.153328, 3.154226, 0.004553], [4.726326, 4.727224, 1.579505], [3.14842, 3.149318, 3.152515], [4.728266, 4.729164, 4.732362], [3.151837, 3.152736, 6.306753], [4.728266, 4.729164, 7.881144], [3.14842, 3.149318, 9.46099], [4.726326, 4.727224, 11.034001], [3.150781, 6.303555, 0.004553], [4.726326, 7.879887, 1.579505], [3.151837, 6.303555, 3.155933], [4.728266, 7.877946, 4.732362], [3.153524, 6.303555, 6.306753], [4.728266, 7.877946, 7.881144], [3.151837, 6.303555, 9.457573], [4.726326, 7.879887, 11.034001], [3.153328, 9.452885, 0.004553], [4.735173, 11.03051, 1.579798], [3.14842, 9.457793, 3.152515], [4.726326, 11.030803, 4.730421], [3.151837, 9.454375, 6.306753], [4.726326, 11.030803, 7.883084], [3.14842, 9.457793, 9.46099], [4.735173, 11.03051, 11.033707], [6.302657, 0.001355, 0.004553], [7.870142, 1.576601, 1.579798], [6.302657, 0.001355, 3.154876], [7.878989, 1.576307, 4.730421], [6.302657, 0.001355, 6.306753], [7.878989, 1.576307, 7.883084], [6.302657, 0.001355, 9.458629], [7.870142, 1.576601, 11.033707], [6.302657, 3.151679, 0.004553], [7.878989, 4.727224, 1.579505], [6.302657, 3.152736, 3.155933], [7.877048, 4.729164, 4.732362], [6.302657, 3.154422, 6.306753], [7.877048, 4.729164, 7.881144], [6.302657, 3.152736, 9.457573], [7.878989, 4.727224, 11.034001], [6.302657, 6.303555, 0.004553], [7.878989, 7.879887, 1.579505], [6.302657, 6.303555, 3.15762], [7.877048, 7.877946, 4.732362], [6.302657, 6.303555, 6.306753], [7.877048, 7.877946, 7.881144], [6.302657, 6.303555, 9.455886], [7.878989, 7.879887, 11.034001], [6.302657, 9.455432, 0.004553], [7.870142, 11.03051, 1.579798], [6.302657, 9.454375, 3.155933], [7.878989, 11.030803, 4.730421], [6.302657, 9.452688, 6.306753], [7.878989, 11.030803, 7.883084], [6.302657, 9.454375, 9.457573], [7.870142, 11.03051, 11.033707], [9.46136, 0.001355, 0.004553], [10.997386, 1.608827, 1.612024], [9.451987, 0.001355, 3.157423], [11.029612, 1.576601, 4.739268], [9.454534, 0.001355, 6.306753], [11.029612, 1.576601, 7.874237], [9.451987, 0.001355, 9.456082], [10.997386, 1.608827, 11.001482], [9.451987, 3.154226, 0.004553], [11.029612, 4.736071, 1.579798], [9.456895, 3.149318, 3.152515], [11.029905, 4.727224, 4.730421], [9.453477, 3.152736, 6.306753], [11.029905, 4.727224, 7.883084], [9.456895, 3.149318, 9.46099], [11.029612, 4.736071, 11.033707], [9.454534, 6.303555, 0.004553], [11.029612, 7.87104, 1.579798], [9.453477, 6.303555, 3.155933], [11.029905, 7.879887, 4.730421], [9.45179, 6.303555, 6.306753], [11.029905, 7.879887, 7.883084], [9.453477, 6.303555, 9.457573], [11.029612, 7.87104, 11.033707], [9.451987, 9.452885, 0.004553], [10.997386, 10.998284, 1.612024], [9.456895, 9.457793, 3.152515], [11.029612, 11.03051, 4.739268], [9.453477, 9.454375, 6.306753], [11.029612, 11.03051, 7.874237], [9.456895, 9.457793, 9.46099], [10.997386, 10.998284, 11.001482]]}, "relaxed_by_dft_angstrom": {"symbols": ["Na", "Mo", "Mo", "Mo", "Mo", "Mo", "Mo", "Mo", "Mo", "Mo", "Mo", "Mo", "Mo", "Mo", "Mo", "Mo", "Mo", "Mo", "Mo", "Mo", "Mo", "Mo", "Mo", "Mo", "Mo", "Mo", "Mo", "Mo", "Mo", "Mo", "Mo", "Mo", "Mo", "Mo", "Mo", "Mo", "Mo", "Mo", "Mo", "Mo", "Mo", "Mo", "Mo", "Mo", "Mo", "Mo", "Mo", "Mo", "Mo", "Mo", "Mo", "Mo", "Mo", "Mo", "Mo", "Mo", "Mo", "Mo", "Mo", "Mo", "Mo", "Mo", "Mo", "Mo", "Mo", "Mo", "Mo", "Mo", "Mo", "Mo", "Mo", "Mo", "Mo", "Mo", "Mo", "Mo", "Mo", "Mo", "Mo", "Mo", "Mo", "Mo", "Mo", "Mo", "Mo", "Mo", "Mo", "Mo", "Mo", "Mo", "Mo", "Mo", "Mo", "Mo", "Mo", "Mo", "Mo", "Mo", "Mo", "Mo", "Mo", "Mo", "Mo", "Mo", "Mo", "Mo", "Mo", "Mo", "Mo", "Mo", "Mo", "Mo", "Mo", "Mo", "Mo", "Mo", "Mo", "Mo", "Mo", "Mo", "Mo", "Mo", "Mo", "Mo", "Mo", "Mo", "Mo", "Mo"], "cell": [[12.6044, 0.0, 0.0], [0.0, 12.6044, 0.0], [0.0, 0.0, 12.6044]], "positions": [[0.000457, 0.001355, 0.004553], [1.606951, 1.607849, 1.611047], [0.000457, 0.001355, 3.139748], [1.574798, 1.575696, 4.739964], [0.000457, 0.001355, 6.306753], [1.574798, 1.575696, 7.873541], [0.000457, 0.001355, 9.473758], [1.606951, 1.607849, 11.002459], [0.000457, 3.13655, 0.004553], [1.574798, 4.736767, 1.578894], [0.000457, 3.156794, 3.159991], [1.575135, 4.726132, 4.729329], [0.000457, 3.153092, 6.306753], [1.575135, 4.726132, 7.884176], [0.000457, 3.156794, 9.453514], [1.574798, 4.736767, 11.034612], [0.000457, 6.303555, 0.004553], [1.574798, 7.870344, 1.578894], [0.000457, 6.303555, 3.156289], [1.575135, 7.880979, 4.729329], [0.000457, 6.303555, 6.306753], [1.575135, 7.880979, 7.884176], [0.000457, 6.303555, 9.457216], [1.574798, 7.870344, 11.034612], [0.000457, 9.47056, 0.004553], [1.606951, 10.999261, 1.611047], [0.000457, 9.450317, 3.159991], [1.574798, 11.031414, 4.739964], [0.000457, 9.454019, 6.306753], [1.574798, 11.031414, 7.873541], [0.000457, 9.450317, 9.453514], [1.606951, 10.999261, 11.002459], [3.135652, 0.001355, 0.004553], [4.735869, 1.575696, 1.578894], [3.155896, 0.001355, 3.159991], [4.725234, 1.576033, 4.729329], [3.152194, 0.001355, 6.306753], [4.725234, 1.576033, 7.884176], [3.155896, 0.001355, 9.453514], [4.735869, 1.575696, 11.034612], [3.155896, 3.156794, 0.004553], [4.725234, 4.726132, 1.57923], [3.146423, 3.147321, 3.150519], [4.728666, 4.729565, 4.732762], [3.151542, 3.15244, 6.306753], [4.728666, 4.729565, 7.880744], [3.146423, 3.147321, 9.462987], [4.725234, 4.726132, 11.034275], [3.152194, 6.303555, 0.004553], [4.725234, 7.880979, 1.57923], [3.151542, 6.303555, 3.155637], [4.728666, 7.877546, 4.732762], [3.158138, 6.303555, 6.306753], [4.728666, 7.877546, 7.880744], [3.151542, 6.303555, 9.457868], [4.725234, 7.880979, 11.034275], [3.155896, 9.450317, 0.004553], [4.735869, 11.031414, 1.578894], [3.146423, 9.459789, 3.150519], [4.725234, 11.031078, 4.729329], [3.151542, 9.454671, 6.306753], [4.725234, 11.031078, 7.884176], [3.146423, 9.459789, 9.462987], [4.735869, 11.031414, 11.034612], [6.302657, 0.001355, 0.004553], [7.869446, 1.575696, 1.578894], [6.302657, 0.001355, 3.156289], [7.880081, 1.576033, 4.729329], [6.302657, 0.001355, 6.306753], [7.880081, 1.576033, 7.884176], [6.302657, 0.001355, 9.457216], [7.869446, 1.575696, 11.034612], [6.302657, 3.153092, 0.004553], [7.880081, 4.726132, 1.57923], [6.302657, 3.15244, 3.155637], [7.876648, 4.729565, 4.732762], [6.302657, 3.159036, 6.306753], [7.876648, 4.729565, 7.880744], [6.302657, 3.15244, 9.457868], [7.880081, 4.726132, 11.034275], [6.302657, 6.303555, 0.004553], [7.880081, 7.880979, 1.57923], [6.302657, 6.303555, 3.162233], [7.876648, 7.877546, 4.732762], [6.302657, 6.303555, 6.306753], [7.876648, 7.877546, 7.880744], [6.302657, 6.303555, 9.451272], [7.880081, 7.880979, 11.034275], [6.302657, 9.454019, 0.004553], [7.869446, 11.031414, 1.578894], [6.302657, 9.454671, 3.155637], [7.880081, 11.031078, 4.729329], [6.302657, 9.448075, 6.306753], [7.880081, 11.031078, 7.884176], [6.302657, 9.454671, 9.457868], [7.869446, 11.031414, 11.034612], [9.469662, 0.001355, 0.004553], [10.998363, 1.607849, 1.611047], [9.449419, 0.001355, 3.159991], [11.030516, 1.575696, 4.739964], [9.453121, 0.001355, 6.306753], [11.030516, 1.575696, 7.873541], [9.449419, 0.001355, 9.453514], [10.998363, 1.607849, 11.002459], [9.449419, 3.156794, 0.004553], [11.030516, 4.736767, 1.578894], [9.458891, 3.147321, 3.150519], [11.03018, 4.726132, 4.729329], [9.453773, 3.15244, 6.306753], [11.03018, 4.726132, 7.884176], [9.458891, 3.147321, 9.462987], [11.030516, 4.736767, 11.034612], [9.453121, 6.303555, 0.004553], [11.030516, 7.870344, 1.578894], [9.453773, 6.303555, 3.155637], [11.03018, 7.880979, 4.729329], [9.447177, 6.303555, 6.306753], [11.03018, 7.880979, 7.884176], [9.453773, 6.303555, 9.457868], [11.030516, 7.870344, 11.034612], [9.449419, 9.450317, 0.004553], [10.998363, 10.999261, 1.611047], [9.458891, 9.459789, 3.150519], [11.030516, 11.031414, 4.739964], [9.453773, 9.454671, 6.306753], [11.030516, 11.031414, 7.873541], [9.458891, 9.459789, 9.462987], [10.998363, 10.999261, 11.002459]]}}, {"cell": "clean Σ3(111) tilt boundary", "k_mesh": [5, 5, 2], "energy_eV": -476871.49597638065, "stress_GPa": [[2.1327, -0.0106, -0.0031], [-0.0106, 2.119, -0.0477], [-0.0031, -0.0477, 0.9486]], "total_site_moment_bohr_magnetons": 0.0, "start_made_by": "relaxation in the learned potential PET-OMat", "start_angstrom": {"symbols": ["Mo", "Mo", "Mo", "Mo", "Mo", "Mo", "Mo", "Mo", "Mo", "Mo", "Mo", "Mo", "Mo", "Mo", "Mo", "Mo", "Mo", "Mo", "Mo", "Mo", "Mo", "Mo", "Mo", "Mo", "Mo", "Mo", "Mo", "Mo", "Mo", "Mo", "Mo", "Mo", "Mo", "Mo", "Mo", "Mo", "Mo", "Mo", "Mo", "Mo", "Mo", "Mo", "Mo", "Mo", "Mo", "Mo", "Mo", "Mo", "Mo", "Mo", "Mo", "Mo", "Mo", "Mo", "Mo", "Mo", "Mo", "Mo", "Mo", "Mo", "Mo", "Mo", "Mo", "Mo", "Mo", "Mo", "Mo", "Mo", "Mo", "Mo", "Mo", "Mo", "Mo", "Mo", "Mo", "Mo", "Mo", "Mo", "Mo", "Mo", "Mo", "Mo", "Mo", "Mo", "Mo", "Mo", "Mo", "Mo", "Mo", "Mo", "Mo", "Mo", "Mo", "Mo", "Mo", "Mo"], "cell": [[8.912657, 0.0, 0.0], [4.456328, 7.718587, 0.0], [-1.931076, 0.771859, 22.430559]], "positions": [[-0.902626, 1.562331, 17.290466], [1.399694, 2.72393, 18.512611], [3.628939, 4.012371, 19.229863], [-0.82497, 1.433999, 20.139424], [1.400977, 2.724007, 21.103054], [3.631038, 4.007791, 21.969558], [1.105023, 0.664023, 0.485486], [3.335085, 1.947806, 1.35199], [5.561031, 3.237814, 2.315621], [1.107122, 0.659443, 3.225182], [3.336367, 1.947883, 3.942433], [5.638687, 3.109482, 5.164578], [1.254547, 2.976905, 16.066221], [5.712955, 8.122096, 15.34456], [3.481143, 1.694458, 14.435229], [1.254851, 2.977047, 13.47698], [5.709964, 8.125701, 12.613772], [3.482292, 1.692371, 11.679407], [1.25377, 2.979443, 10.775637], [1.254262, 0.405406, 9.841272], [3.48121, 1.694767, 8.978065], [1.254918, 2.977355, 8.019815], [1.25127, 0.409011, 7.110484], [3.481514, 1.694908, 6.388823], [1.325538, 5.421625, 17.290466], [3.627858, 6.583223, 18.512611], [5.857103, 7.871664, 19.229863], [1.403195, 5.293293, 20.139424], [3.629141, 6.5833, 21.103054], [5.859202, 7.867084, 21.969558], [3.333187, 4.523316, 0.485486], [5.563249, 5.8071, 1.35199], [7.789195, 7.097108, 2.315621], [3.335286, 4.518736, 3.225182], [5.564531, 5.807177, 3.942433], [7.866851, 6.968776, 5.164578], [3.482712, 6.836199, 16.066221], [3.484791, 4.262803, 15.34456], [5.709307, 5.553752, 14.435229], [3.483015, 6.83634, 13.47698], [3.4818, 4.266408, 12.613772], [5.710456, 5.551664, 11.679407], [3.481934, 6.838736, 10.775637], [3.482426, 4.264699, 9.841272], [5.709375, 5.55406, 8.978065], [3.483082, 6.836649, 8.019815], [3.479435, 4.268304, 7.110484], [5.709678, 5.554202, 6.388823], [3.553702, 1.562331, 17.290466], [5.856023, 2.72393, 18.512611], [8.085267, 4.012371, 19.229863], [3.631359, 1.433999, 20.139424], [5.857305, 2.724007, 21.103054], [8.087367, 4.007791, 21.969558], [5.561351, 0.664023, 0.485486], [7.791413, 1.947806, 1.35199], [10.017359, 3.237814, 2.315621], [5.56345, 0.659443, 3.225182], [7.792695, 1.947883, 3.942433], [10.095016, 3.109482, 5.164578], [5.710876, 2.976905, 16.066221], [10.169283, 8.122096, 15.34456], [7.937472, 1.694458, 14.435229], [5.711179, 2.977047, 13.47698], [10.166292, 8.125701, 12.613772], [7.93862, 1.692371, 11.679407], [5.710098, 2.979443, 10.775637], [5.71059, 0.405406, 9.841272], [7.937539, 1.694767, 8.978065], [5.711246, 2.977355, 8.019815], [5.707599, 0.409011, 7.110484], [7.937842, 1.694908, 6.388823], [5.781867, 5.421625, 17.290466], [8.084187, 6.583223, 18.512611], [10.313432, 7.871664, 19.229863], [5.859523, 5.293293, 20.139424], [8.085469, 6.5833, 21.103054], [10.315531, 7.867084, 21.969558], [7.789516, 4.523316, 0.485486], [10.019577, 5.8071, 1.35199], [12.245523, 7.097108, 2.315621], [7.791615, 4.518736, 3.225182], [10.020859, 5.807177, 3.942433], [12.32318, 6.968776, 5.164578], [7.93904, 6.836199, 16.066221], [7.941119, 4.262803, 15.34456], [10.165636, 5.553752, 14.435229], [7.939343, 6.83634, 13.47698], [7.938128, 4.266408, 12.613772], [10.166784, 5.551664, 11.679407], [7.938262, 6.838736, 10.775637], [7.938754, 4.264699, 9.841272], [10.165703, 5.55406, 8.978065], [7.93941, 6.836649, 8.019815], [7.935763, 4.268304, 7.110484], [10.166006, 5.554202, 6.388823]]}, "relaxed_by_dft_angstrom": {"symbols": ["Mo", "Mo", "Mo", "Mo", "Mo", "Mo", "Mo", "Mo", "Mo", "Mo", "Mo", "Mo", "Mo", "Mo", "Mo", "Mo", "Mo", "Mo", "Mo", "Mo", "Mo", "Mo", "Mo", "Mo", "Mo", "Mo", "Mo", "Mo", "Mo", "Mo", "Mo", "Mo", "Mo", "Mo", "Mo", "Mo", "Mo", "Mo", "Mo", "Mo", "Mo", "Mo", "Mo", "Mo", "Mo", "Mo", "Mo", "Mo", "Mo", "Mo", "Mo", "Mo", "Mo", "Mo", "Mo", "Mo", "Mo", "Mo", "Mo", "Mo", "Mo", "Mo", "Mo", "Mo", "Mo", "Mo", "Mo", "Mo", "Mo", "Mo", "Mo", "Mo", "Mo", "Mo", "Mo", "Mo", "Mo", "Mo", "Mo", "Mo", "Mo", "Mo", "Mo", "Mo", "Mo", "Mo", "Mo", "Mo", "Mo", "Mo", "Mo", "Mo", "Mo", "Mo", "Mo", "Mo"], "cell": [[8.912657, 0.0, 0.0], [4.456328, 7.718587, 0.0], [-1.931076, 0.771859, 22.430559]], "positions": [[-0.900266, 1.562659, 17.299248], [1.403379, 2.722577, 18.505559], [3.626514, 4.017454, 19.21225], [-0.82319, 1.432791, 20.157596], [1.39836, 2.728034, 21.085466], [3.630454, 4.008203, 21.99138], [1.105607, 0.66361, 0.463664], [3.337702, 1.943779, 1.369579], [5.559251, 3.239023, 2.297448], [1.109548, 0.654359, 3.242795], [3.332682, 1.949237, 3.949485], [5.636327, 3.109155, 5.155797], [1.253321, 2.978602, 16.075356], [5.714002, 8.118224, 15.353528], [3.479322, 1.69687, 14.428457], [1.25583, 2.973703, 13.498294], [5.709014, 8.126909, 12.601157], [3.481327, 1.693572, 11.690782], [1.254734, 2.978241, 10.764262], [1.255211, 0.404198, 9.853887], [3.480231, 1.69811, 8.95675], [1.256739, 2.974943, 8.026587], [1.250223, 0.412883, 7.101516], [3.48274, 1.693211, 6.379689], [1.327898, 5.421952, 17.299248], [3.631543, 6.58187, 18.505559], [5.854678, 7.876748, 19.21225], [1.404974, 5.292084, 20.157596], [3.626524, 6.587328, 21.085466], [5.858618, 7.867497, 21.99138], [3.333771, 4.522904, 0.463664], [5.565866, 5.803073, 1.369579], [7.787415, 7.098316, 2.297448], [3.337712, 4.513653, 3.242795], [5.560846, 5.80853, 3.949485], [7.864491, 6.968448, 5.155797], [3.481485, 6.837896, 16.075356], [3.485838, 4.258931, 15.353528], [5.707486, 5.556164, 14.428457], [3.483994, 6.832996, 13.498294], [3.48085, 4.267615, 12.601157], [5.709491, 5.552866, 11.690782], [3.482898, 6.837535, 10.764262], [3.483375, 4.263492, 9.853887], [5.708395, 5.557404, 8.95675], [3.484903, 6.834237, 8.026587], [3.478387, 4.272176, 7.101516], [5.710904, 5.552505, 6.379689], [3.556062, 1.562659, 17.299248], [5.859707, 2.722577, 18.505559], [8.082842, 4.017454, 19.21225], [3.633139, 1.432791, 20.157596], [5.854688, 2.728034, 21.085466], [8.086783, 4.008203, 21.99138], [5.561936, 0.66361, 0.463664], [7.79403, 1.943779, 1.369579], [10.01558, 3.239023, 2.297448], [5.565876, 0.654359, 3.242795], [7.789011, 1.949237, 3.949485], [10.092656, 3.109155, 5.155797], [5.70965, 2.978602, 16.075356], [10.17033, 8.118224, 15.353528], [7.935651, 1.69687, 14.428457], [5.712159, 2.973703, 13.498294], [10.165342, 8.126909, 12.601157], [7.937656, 1.693572, 11.690782], [5.711063, 2.978241, 10.764262], [5.71154, 0.404198, 9.853887], [7.936559, 1.69811, 8.95675], [5.713068, 2.974943, 8.026587], [5.706552, 0.412883, 7.101516], [7.939069, 1.693211, 6.379689], [5.784226, 5.421952, 17.299248], [8.087871, 6.58187, 18.505559], [10.311006, 7.876748, 19.21225], [5.861303, 5.292084, 20.157596], [8.082852, 6.587328, 21.085466], [10.314947, 7.867497, 21.99138], [7.7901, 4.522904, 0.463664], [10.022194, 5.803073, 1.369579], [12.243744, 7.098316, 2.297448], [7.79404, 4.513653, 3.242795], [10.017175, 5.80853, 3.949485], [12.32082, 6.968448, 5.155797], [7.937814, 6.837896, 16.075356], [7.942166, 4.258931, 15.353528], [10.163815, 5.556164, 14.428457], [7.940323, 6.832996, 13.498294], [7.937178, 4.267615, 12.601157], [10.16582, 5.552866, 11.690782], [7.939227, 6.837535, 10.764262], [7.939704, 4.263492, 9.853887], [10.164723, 5.557404, 8.95675], [7.941232, 6.834237, 8.026587], [7.934716, 4.272176, 7.101516], [10.167233, 5.552505, 6.379689]]}}, {"cell": "Σ3(111) tilt boundary with one Na", "site": "in place of one Mo, 0.0 Å from site 3, 14 neighbours at 2.86–3.30 Å and the next at 4.45", "energy_from_the_grain_eV": -1.096, "k_mesh": [5, 5, 2], "energy_eV": -473390.3429189238, "stress_GPa": [[1.5269, 0.0025, 0.1149], [0.0025, 1.5177, -0.2227], [0.1149, -0.2227, 0.0172]], "total_site_moment_bohr_magnetons": 0.0, "start_made_by": "relaxation in the learned potential PET-OMat", "start_angstrom": {"symbols": ["Mo", "Mo", "Mo", "Mo", "Mo", "Mo", "Mo", "Mo", "Mo", "Mo", "Mo", "Mo", "Mo", "Mo", "Mo", "Mo", "Mo", "Mo", "Mo", "Mo", "Mo", "Mo", "Mo", "Mo", "Mo", "Mo", "Mo", "Mo", "Mo", "Mo", "Mo", "Mo", "Mo", "Mo", "Mo", "Mo", "Mo", "Mo", "Mo", "Mo", "Mo", "Mo", "Mo", "Mo", "Mo", "Mo", "Mo", "Mo", "Na", "Mo", "Mo", "Mo", "Mo", "Mo", "Mo", "Mo", "Mo", "Mo", "Mo", "Mo", "Mo", "Mo", "Mo", "Mo", "Mo", "Mo", "Mo", "Mo", "Mo", "Mo", "Mo", "Mo", "Mo", "Mo", "Mo", "Mo", "Mo", "Mo", "Mo", "Mo", "Mo", "Mo", "Mo", "Mo", "Mo", "Mo", "Mo", "Mo", "Mo", "Mo", "Mo", "Mo", "Mo", "Mo", "Mo", "Mo"], "cell": [[8.912657, 0.0, 0.0], [4.456328, 7.718587, 0.0], [-1.931076, 0.771859, 22.430559]], "positions": [[-0.898782, 1.542236, 17.303157], [1.335487, 2.769974, 18.559966], [3.625318, 4.036378, 19.218937], [-0.827562, 1.426104, 20.195929], [1.386248, 2.749081, 21.096233], [3.62756, 4.022534, 22.011601], [1.102819, 0.67431, 0.478392], [3.333696, 1.959077, 1.383309], [5.556586, 3.249878, 2.308477], [1.106793, 0.667919, 3.256473], [3.329475, 1.964645, 3.958701], [5.637316, 3.113649, 5.161848], [1.206998, 3.006529, 16.08449], [5.712353, 8.114304, 15.350257], [3.484183, 1.690798, 14.386973], [1.251717, 2.972468, 13.500304], [5.713984, 8.121574, 12.590328], [3.48566, 1.68685, 11.695835], [1.25784, 2.972627, 10.763621], [1.262058, 0.400305, 9.85362], [3.483805, 1.693516, 8.954612], [1.260198, 2.969941, 8.027447], [1.253683, 0.408954, 7.101507], [3.48654, 1.689083, 6.384913], [1.35013, 5.439284, 17.303038], [3.624763, 6.604781, 18.511334], [5.850796, 7.887189, 19.22519], [1.420037, 5.320034, 20.191705], [3.623759, 6.600495, 21.094095], [5.856561, 7.882433, 22.01278], [3.334126, 4.539472, 0.478489], [5.562649, 5.817807, 1.384265], [7.787785, 7.114503, 2.30841], [3.33529, 4.528276, 3.255596], [5.55832, 5.823255, 3.958807], [7.865076, 6.97179, 5.162259], [3.489956, 6.825481, 16.081195], [3.487819, 4.258045, 15.34845], [5.691646, 5.559744, 14.400865], [3.486911, 6.828133, 13.498982], [3.484662, 4.259705, 12.589638], [5.710197, 5.548885, 11.68596], [3.486984, 6.831568, 10.759371], [3.487409, 4.254288, 9.853965], [5.711704, 5.552117, 8.955521], [3.488656, 6.828837, 8.028475], [3.481975, 4.268103, 7.101057], [5.714398, 5.54888, 6.384018], [3.565246, 1.571279, 17.300044], [5.91992, 2.763789, 18.531259], [8.075222, 4.042043, 19.20605], [3.630908, 1.44931, 20.209539], [5.859545, 2.748645, 21.096478], [8.082974, 4.024683, 22.004664], [5.558464, 0.678879, 0.469465], [7.791679, 1.958998, 1.381308], [10.012581, 3.253776, 2.308544], [5.563478, 0.668117, 3.26099], [7.787389, 1.964675, 3.958676], [10.093479, 3.113166, 5.16167], [5.768577, 3.015526, 16.057391], [10.179356, 8.112434, 15.354696], [7.94087, 1.666812, 14.408026], [5.725233, 2.972705, 13.497213], [10.169165, 8.121125, 12.591636], [7.94201, 1.683175, 11.68594], [5.716336, 2.972674, 10.762572], [5.712934, 0.400188, 9.85358], [7.940542, 1.692729, 8.956337], [5.717346, 2.970063, 8.027741], [5.710385, 0.408746, 7.101688], [7.942431, 1.688915, 6.383694], [5.763858, 5.43966, 17.303822], [8.088288, 6.537529, 18.505924], [10.309833, 7.889105, 19.227416], [5.837729, 5.31962, 20.189824], [8.079269, 6.593295, 21.093355], [10.310623, 7.882553, 22.013173], [7.783652, 4.539748, 0.478844], [10.01898, 5.817018, 1.380113], [12.237629, 7.1147, 2.308298], [7.791198, 4.528116, 3.254783], [10.014612, 5.822429, 3.958579], [12.32176, 6.972073, 5.162454], [7.935686, 6.758589, 16.029296], [7.95258, 4.245542, 15.366835], [10.188376, 5.559499, 14.404716], [7.944619, 6.816596, 13.496353], [7.942638, 4.259625, 12.597618], [10.173367, 5.548698, 11.685804], [7.943388, 6.830206, 10.76071], [7.943904, 4.257377, 9.853052], [10.169098, 5.551862, 8.955958], [7.945191, 6.828378, 8.02827], [7.93843, 4.267904, 7.102253], [10.17086, 5.548768, 6.383863]]}, "relaxed_by_dft_angstrom": {"symbols": ["Mo", "Mo", "Mo", "Mo", "Mo", "Mo", "Mo", "Mo", "Mo", "Mo", "Mo", "Mo", "Mo", "Mo", "Mo", "Mo", "Mo", "Mo", "Mo", "Mo", "Mo", "Mo", "Mo", "Mo", "Mo", "Mo", "Mo", "Mo", "Mo", "Mo", "Mo", "Mo", "Mo", "Mo", "Mo", "Mo", "Mo", "Mo", "Mo", "Mo", "Mo", "Mo", "Mo", "Mo", "Mo", "Mo", "Mo", "Mo", "Na", "Mo", "Mo", "Mo", "Mo", "Mo", "Mo", "Mo", "Mo", "Mo", "Mo", "Mo", "Mo", "Mo", "Mo", "Mo", "Mo", "Mo", "Mo", "Mo", "Mo", "Mo", "Mo", "Mo", "Mo", "Mo", "Mo", "Mo", "Mo", "Mo", "Mo", "Mo", "Mo", "Mo", "Mo", "Mo", "Mo", "Mo", "Mo", "Mo", "Mo", "Mo", "Mo", "Mo", "Mo", "Mo", "Mo", "Mo"], "cell": [[8.912657, 0.0, 0.0], [4.456328, 7.718587, 0.0], [-1.931076, 0.771859, 22.430559]], "positions": [[-0.900545, 1.534162, 17.290554], [1.319131, 2.797778, 18.572125], [3.616362, 4.037827, 19.251351], [-0.838637, 1.434835, 20.192876], [1.377838, 2.761162, 21.115853], [3.619126, 4.033461, 22.015382], [1.095025, 0.685235, 0.493045], [3.326668, 1.969628, 1.391348], [5.550325, 3.25616, 2.315083], [1.100788, 0.674217, 3.268593], [3.323564, 1.972867, 3.963014], [5.635812, 3.117016, 5.162069], [1.197482, 2.992756, 16.075245], [5.729131, 8.104605, 15.336903], [3.492058, 1.678224, 14.395188], [1.257007, 2.963463, 13.487071], [5.722863, 8.109341, 12.58603], [3.492339, 1.676981, 11.687762], [1.262752, 2.96415, 10.755953], [1.270103, 0.393409, 9.848967], [3.488259, 1.686129, 8.948284], [1.263368, 2.964554, 8.0215], [1.255226, 0.402659, 7.08788], [3.491155, 1.683394, 6.383123], [1.360435, 5.445821, 17.30267], [3.618149, 6.61134, 18.51553], [5.850277, 7.903629, 19.245135], [1.411011, 5.339103, 20.195046], [3.615813, 6.616133, 21.099367], [5.849581, 7.897049, 22.015197], [3.328077, 4.554348, 0.49255], [5.556824, 5.828376, 1.385098], [7.784189, 7.126441, 2.316769], [3.329296, 4.535822, 3.266925], [5.556136, 5.827416, 3.95969], [7.862752, 6.973634, 5.162926], [3.493772, 6.818917, 16.078304], [3.497175, 4.239283, 15.346433], [5.695635, 5.546605, 14.401097], [3.496624, 6.814678, 13.496947], [3.492872, 4.247409, 12.586276], [5.716216, 5.538434, 11.674461], [3.492488, 6.823549, 10.759687], [3.492941, 4.243371, 9.84878], [5.714761, 5.545594, 8.948071], [3.492272, 6.823184, 8.02973], [3.4845, 4.263902, 7.087627], [5.716927, 5.544964, 6.381383], [3.560268, 1.571408, 17.295898], [5.911904, 2.800447, 18.544748], [8.071565, 4.046268, 19.244231], [3.622595, 1.460994, 20.194654], [5.856188, 2.761893, 21.113003], [8.076062, 4.03594, 22.012828], [5.55155, 0.690747, 0.478546], [7.786432, 1.969836, 1.389109], [10.007784, 3.263413, 2.314257], [5.557544, 0.676185, 3.271439], [7.784121, 1.973335, 3.961652], [10.091293, 3.11669, 5.161909], [5.796231, 2.989524, 16.046059], [10.17622, 8.104195, 15.330286], [7.951145, 1.655016, 14.394897], [5.735227, 2.96364, 13.482348], [10.175026, 8.109647, 12.584549], [7.94972, 1.671209, 11.674051], [5.722342, 2.964388, 10.753087], [5.715943, 0.393474, 9.849686], [7.945222, 1.684781, 8.949485], [5.721781, 2.96479, 8.02348], [5.712778, 0.402793, 7.089196], [7.944441, 1.682412, 6.381969], [5.755205, 5.443288, 17.317308], [8.069878, 6.535037, 18.517928], [10.296256, 7.904147, 19.236976], [5.831321, 5.334717, 20.198048], [8.072596, 6.600872, 21.108336], [10.302742, 7.896374, 22.014686], [7.774948, 4.553783, 0.493074], [10.013018, 5.826819, 1.387645], [12.230674, 7.125977, 2.317257], [7.787529, 4.535102, 3.266219], [10.010319, 5.829363, 3.962577], [12.322162, 6.973219, 5.163419], [7.955058, 6.735746, 16.019905], [7.955368, 4.238527, 15.335238], [10.200676, 5.543009, 14.397955], [7.952251, 6.802441, 13.479815], [7.948661, 4.249668, 12.587964], [10.182294, 5.538026, 11.674399], [7.94882, 6.821273, 10.750848], [7.949697, 4.249072, 9.846968], [10.174799, 5.544733, 8.949868], [7.949052, 6.82218, 8.024973], [7.940158, 4.262842, 7.093924], [10.174434, 5.544922, 6.383313]]}}, {"cell": "Σ3(111) tilt boundary with one Na", "site": "in place of one Mo, 0.4 Å from site 2, 3 neighbours at 2.71–2.73 Å and the next at 2.93", "energy_from_the_grain_eV": -0.743, "k_mesh": [5, 5, 2], "energy_eV": -473389.999037669, "stress_GPa": [[1.4585, -0.0018, 0.1885], [-0.0018, 1.4108, -0.2926], [0.1885, -0.2926, 0.454]], "total_site_moment_bohr_magnetons": 0.0, "start_made_by": "relaxation in the learned potential PET-OMat", "start_angstrom": {"symbols": ["Mo", "Mo", "Mo", "Mo", "Mo", "Mo", "Mo", "Mo", "Mo", "Mo", "Mo", "Mo", "Mo", "Mo", "Mo", "Mo", "Mo", "Mo", "Mo", "Mo", "Mo", "Mo", "Mo", "Mo", "Mo", "Mo", "Mo", "Mo", "Mo", "Mo", "Mo", "Mo", "Mo", "Mo", "Mo", "Mo", "Mo", "Mo", "Mo", "Mo", "Mo", "Mo", "Mo", "Mo", "Mo", "Mo", "Mo", "Mo", "Mo", "Mo", "Mo", "Mo", "Mo", "Mo", "Mo", "Mo", "Mo", "Mo", "Mo", "Mo", "Mo", "Mo", "Mo", "Mo", "Mo", "Mo", "Mo", "Mo", "Mo", "Mo", "Mo", "Mo", "Mo", "Mo", "Mo", "Mo", "Mo", "Mo", "Mo", "Mo", "Mo", "Na", "Mo", "Mo", "Mo", "Mo", "Mo", "Mo", "Mo", "Mo", "Mo", "Mo", "Mo", "Mo", "Mo", "Mo"], "cell": [[8.912657, 0.0, 0.0], [4.456328, 7.718587, 0.0], [-1.931076, 0.771859, 22.430559]], "positions": [[-0.896551, 1.565171, 17.300575], [1.424083, 2.714034, 18.505629], [3.648118, 4.008365, 19.215541], [-0.804949, 1.419712, 20.155421], [1.42113, 2.715847, 21.085577], [3.650262, 3.992425, 21.996612], [1.127799, 0.646603, 0.445829], [3.361913, 1.930566, 1.373303], [5.554762, 3.204077, 2.295103], [1.138511, 0.636577, 3.213484], [3.360451, 1.929507, 3.967956], [5.587855, 3.071923, 5.16997], [1.238059, 2.992198, 16.079108], [5.699227, 8.131399, 15.358452], [3.462332, 1.712125, 14.431149], [1.239309, 2.989223, 13.501739], [5.691023, 8.142936, 12.6038], [3.462896, 1.711507, 11.693562], [1.236638, 2.996266, 10.768105], [1.230307, 0.421145, 9.855781], [3.460779, 1.717762, 8.959623], [1.239374, 2.994147, 8.044147], [1.218401, 0.433522, 7.103736], [3.45875, 1.719633, 6.395952], [1.330246, 5.421532, 17.300278], [3.661745, 6.568261, 18.50541], [5.875958, 7.867171, 19.215847], [1.42702, 5.285942, 20.155804], [3.647365, 6.575847, 21.08239], [5.882415, 7.858696, 21.997455], [3.35876, 4.510932, 0.447382], [5.606509, 5.77756, 1.368252], [7.814145, 7.115279, 2.297655], [3.365059, 4.4956, 3.219683], [5.497471, 5.847744, 3.959953], [7.868844, 7.044828, 5.164765], [3.464225, 6.852433, 16.080496], [3.471486, 4.273483, 15.357985], [5.690849, 5.571506, 14.432759], [3.467132, 6.849178, 13.500805], [3.463626, 4.285232, 12.603896], [5.690902, 5.570902, 11.695313], [3.463325, 6.857255, 10.765312], [3.463559, 4.290084, 9.856282], [5.687392, 5.578593, 8.959752], [3.460716, 6.861554, 8.007411], [3.456124, 4.303122, 7.10572], [5.704448, 5.563071, 6.38222], [3.558329, 1.564459, 17.301151], [5.88012, 2.724123, 18.503624], [8.104197, 4.008137, 19.216334], [3.659494, 1.4193, 20.154822], [5.877555, 2.714936, 21.078995], [8.114672, 3.992479, 21.996686], [5.589923, 0.646596, 0.444242], [7.818612, 1.950193, 1.366879], [10.076477, 3.20244, 2.294514], [5.590211, 0.637647, 3.209456], [7.812057, 1.816625, 3.93734], [10.142313, 3.076114, 5.16864], [5.693874, 2.990703, 16.076596], [10.155983, 8.13222, 15.357119], [7.919689, 1.712003, 14.431693], [5.695076, 2.989456, 13.500643], [10.148236, 8.143343, 12.60304], [7.919329, 1.711459, 11.69459], [5.691106, 2.996135, 10.767237], [5.696328, 0.42131, 9.855004], [7.916306, 1.720316, 8.955224], [5.687591, 2.994252, 8.041881], [5.697369, 0.431545, 7.099344], [7.919155, 1.757839, 6.371335], [5.788894, 5.42107, 17.301175], [8.098518, 6.56822, 18.504022], [10.332171, 7.86753, 19.196405], [5.883791, 5.280853, 20.187068], [8.1068, 6.575377, 21.080701], [10.338609, 7.854258, 21.992057], [7.815373, 4.510342, 0.462252], [10.030266, 5.777702, 1.369388], [12.271771, 7.078846, 2.23473], [7.831265, 4.480323, 3.717914], [10.138944, 5.855469, 3.955659], [12.318575, 6.982344, 5.102898], [7.924313, 6.852836, 16.077661], [7.927286, 4.273211, 15.358193], [10.147453, 5.570529, 14.431618], [7.923609, 6.84951, 13.500799], [7.919286, 4.284709, 12.604857], [10.147536, 5.570703, 11.695317], [7.92023, 6.857684, 10.766599], [7.919659, 4.284492, 9.863777], [10.1445, 5.578207, 8.958159], [7.919685, 6.8614, 8.037984], [7.912656, 4.299139, 7.123649], [10.122244, 5.556319, 6.37865]]}, "relaxed_by_dft_angstrom": {"symbols": ["Mo", "Mo", "Mo", "Mo", "Mo", "Mo", "Mo", "Mo", "Mo", "Mo", "Mo", "Mo", "Mo", "Mo", "Mo", "Mo", "Mo", "Mo", "Mo", "Mo", "Mo", "Mo", "Mo", "Mo", "Mo", "Mo", "Mo", "Mo", "Mo", "Mo", "Mo", "Mo", "Mo", "Mo", "Mo", "Mo", "Mo", "Mo", "Mo", "Mo", "Mo", "Mo", "Mo", "Mo", "Mo", "Mo", "Mo", "Mo", "Mo", "Mo", "Mo", "Mo", "Mo", "Mo", "Mo", "Mo", "Mo", "Mo", "Mo", "Mo", "Mo", "Mo", "Mo", "Mo", "Mo", "Mo", "Mo", "Mo", "Mo", "Mo", "Mo", "Mo", "Mo", "Mo", "Mo", "Mo", "Mo", "Mo", "Mo", "Mo", "Mo", "Na", "Mo", "Mo", "Mo", "Mo", "Mo", "Mo", "Mo", "Mo", "Mo", "Mo", "Mo", "Mo", "Mo", "Mo"], "cell": [[8.912657, 0.0, 0.0], [4.456328, 7.718587, 0.0], [-1.931076, 0.771859, 22.430559]], "positions": [[-0.89472, 1.566042, 17.29908], [1.425181, 2.708578, 18.501123], [3.648485, 3.998762, 19.214113], [-0.80437, 1.413083, 20.143099], [1.426078, 2.709057, 21.082265], [3.65229, 3.982478, 21.981139], [1.132402, 0.637456, 0.445129], [3.364454, 1.924714, 1.352191], [5.564968, 3.193811, 2.297802], [1.14873, 0.639781, 3.170543], [3.370698, 1.922546, 3.987069], [5.592698, 3.079098, 5.14382], [1.23871, 2.994171, 16.078449], [5.69801, 8.132832, 15.363843], [3.458801, 1.7165, 14.430433], [1.237196, 2.994397, 13.507511], [5.68647, 8.147132, 12.610249], [3.4589, 1.716198, 11.697443], [1.232498, 3.003396, 10.779203], [1.221479, 0.426773, 9.859952], [3.454881, 1.725659, 8.977761], [1.236501, 3.003442, 8.0537], [1.218013, 0.43674, 7.11993], [3.454388, 1.721959, 6.423722], [1.330509, 5.422812, 17.296749], [3.670579, 6.561362, 18.501835], [5.880809, 7.866437, 19.21708], [1.430501, 5.284885, 20.142508], [3.649648, 6.569255, 21.07531], [5.88818, 7.856025, 21.980565], [3.364379, 4.504932, 0.44657], [5.61909, 5.76702, 1.357296], [7.821825, 7.10324, 2.302004], [3.366961, 4.479889, 3.175358], [5.486351, 5.844788, 3.967095], [7.868184, 7.035229, 5.150796], [3.456859, 6.857167, 16.081853], [3.47252, 4.276459, 15.364093], [5.689143, 5.574955, 14.441673], [3.465415, 6.852837, 13.501851], [3.460916, 4.290783, 12.609626], [5.688967, 5.575583, 11.701613], [3.458416, 6.863258, 10.77803], [3.458331, 4.301205, 9.860883], [5.679961, 5.586085, 8.969852], [3.455691, 6.864613, 7.989996], [3.454538, 4.307404, 7.112194], [5.713209, 5.56927, 6.393557], [3.556505, 1.566379, 17.293847], [5.884797, 2.728368, 18.502046], [8.110351, 4.000396, 19.217516], [3.665788, 1.412621, 20.13991], [5.881729, 2.706797, 21.076873], [8.121964, 3.983827, 21.981493], [5.596103, 0.637559, 0.444289], [7.823605, 1.960174, 1.368909], [10.081481, 3.192509, 2.297459], [5.588805, 0.637655, 3.165339], [7.821427, 1.788073, 3.968803], [10.140452, 3.079274, 5.147189], [5.690264, 2.984146, 16.076721], [10.155443, 8.135329, 15.353821], [7.918456, 1.717077, 14.435314], [5.692389, 2.995408, 13.505122], [10.145613, 8.148113, 12.609388], [7.915961, 1.718148, 11.702435], [5.684879, 3.002877, 10.777867], [5.693999, 0.42744, 9.858009], [7.912902, 1.722631, 8.972872], [5.679462, 3.00558, 8.050586], [5.689259, 0.437378, 7.122323], [7.911466, 1.778744, 6.410511], [5.789907, 5.419191, 17.316713], [8.092795, 6.557913, 18.498719], [10.334746, 7.862561, 19.179861], [5.886822, 5.275115, 20.183348], [8.113476, 6.569027, 21.075628], [10.342548, 7.849754, 21.982675], [7.819286, 4.502894, 0.461181], [10.023054, 5.764217, 1.361935], [12.278186, 7.071693, 2.233502], [7.832766, 4.478697, 3.674259], [10.165288, 5.850451, 3.969238], [12.31238, 6.989707, 5.052055], [7.929347, 6.86064, 16.07631], [7.924409, 4.276268, 15.367915], [10.144625, 5.572669, 14.433788], [7.920224, 6.852615, 13.504771], [7.914399, 4.289449, 12.610159], [10.142074, 5.575154, 11.701133], [7.915502, 6.865494, 10.778487], [7.913875, 4.29171, 9.866094], [10.143261, 5.584323, 8.970521], [7.912786, 6.867708, 8.049563], [7.908337, 4.300646, 7.146606], [10.10032, 5.562686, 6.399837]]}}, {"cell": "clean Σ5(310) tilt boundary", "k_mesh": [4, 3, 2], "energy_eV": -536478.7036538422, "stress_GPa": [[3.341, 0.0, -0.0], [0.0, 1.9473, -0.0], [-0.0, -0.0, 0.4191]], "total_site_moment_bohr_magnetons": 0.0, "start_made_by": "relaxation in the learned potential PET-OMat", "start_angstrom": {"symbols": ["Mo", "Mo", "Mo", "Mo", "Mo", "Mo", "Mo", "Mo", "Mo", "Mo", "Mo", "Mo", "Mo", "Mo", "Mo", "Mo", "Mo", "Mo", "Mo", "Mo", "Mo", "Mo", "Mo", "Mo", "Mo", "Mo", "Mo", "Mo", "Mo", "Mo", "Mo", "Mo", "Mo", "Mo", "Mo", "Mo", "Mo", "Mo", "Mo", "Mo", "Mo", "Mo", "Mo", "Mo", "Mo", "Mo", "Mo", "Mo", "Mo", "Mo", "Mo", "Mo", "Mo", "Mo", "Mo", "Mo", "Mo", "Mo", "Mo", "Mo", "Mo", "Mo", "Mo", "Mo", "Mo", "Mo", "Mo", "Mo", "Mo", "Mo", "Mo", "Mo", "Mo", "Mo", "Mo", "Mo", "Mo", "Mo", "Mo", "Mo", "Mo", "Mo", "Mo", "Mo", "Mo", "Mo", "Mo", "Mo", "Mo", "Mo", "Mo", "Mo", "Mo", "Mo", "Mo", "Mo", "Mo", "Mo", "Mo", "Mo", "Mo", "Mo", "Mo", "Mo", "Mo", "Mo", "Mo", "Mo"], "cell": [[9.4533, 0.0, 0.0], [0.0, 9.964653, 0.0], [0.0, 0.0, 18.447028]], "positions": [[1.595761, 3.231498, 14.533209], [3.253524, 1.236072, 15.439747], [3.229547, 4.246029, 16.446156], [1.664673, 2.236497, 17.459469], [0.089123, 0.262707, 18.42249], [3.229547, 3.235501, 0.988775], [1.677974, 1.263132, 1.995184], [1.595761, 4.250032, 2.901722], [3.5426, 2.213315, 4.105708], [1.96705, 0.285889, 13.329222], [2.338338, 3.231498, 12.125236], [0.680576, 1.236072, 11.218698], [3.855652, 4.246029, 10.212289], [2.269427, 2.236497, 9.198976], [0.693877, 0.262707, 8.235955], [3.855652, 3.235501, 7.222642], [2.256126, 1.263132, 6.216233], [2.338338, 4.250032, 5.309695], [3.171311, 8.213825, 14.533209], [4.829074, 6.218399, 15.439747], [4.805097, 9.228356, 16.446156], [3.240223, 7.218823, 17.459469], [1.664673, 5.245033, 18.42249], [4.805097, 8.217828, 0.988775], [3.253524, 6.245458, 1.995184], [3.171311, 9.232358, 2.901722], [5.11815, 7.195641, 4.105708], [3.5426, 5.268216, 13.329222], [3.913888, 8.213825, 12.125236], [2.256126, 6.218399, 11.218698], [5.431202, 9.228356, 10.212289], [3.844977, 7.218823, 9.198976], [2.269427, 5.245033, 8.235955], [5.431202, 8.217828, 7.222642], [3.831676, 6.245458, 6.216233], [3.913888, 9.232358, 5.309695], [4.746861, 3.231498, 14.533209], [6.404624, 1.236072, 15.439747], [6.380647, 4.246029, 16.446156], [4.815773, 2.236497, 17.459469], [3.240223, 0.262707, 18.42249], [6.380647, 3.235501, 0.988775], [4.829074, 1.263132, 1.995184], [4.746861, 4.250032, 2.901722], [6.6937, 2.213315, 4.105708], [5.11815, 0.285889, 13.329222], [5.489438, 3.231498, 12.125236], [3.831676, 1.236072, 11.218698], [7.006752, 4.246029, 10.212289], [5.420527, 2.236497, 9.198976], [3.844977, 0.262707, 8.235955], [7.006752, 3.235501, 7.222642], [5.407226, 1.263132, 6.216233], [5.489438, 4.250032, 5.309695], [6.322411, 8.213825, 14.533209], [7.980174, 6.218399, 15.439747], [7.956197, 9.228356, 16.446156], [6.391323, 7.218823, 17.459469], [4.815773, 5.245033, 18.42249], [7.956197, 8.217828, 0.988775], [6.404624, 6.245458, 1.995184], [6.322411, 9.232358, 2.901722], [8.26925, 7.195641, 4.105708], [6.6937, 5.268216, 13.329222], [7.064988, 8.213825, 12.125236], [5.407226, 6.218399, 11.218698], [8.582302, 9.228356, 10.212289], [6.996077, 7.218823, 9.198976], [5.420527, 5.245033, 8.235955], [8.582302, 8.217828, 7.222642], [6.982776, 6.245458, 6.216233], [7.064988, 9.232358, 5.309695], [7.897961, 3.231498, 14.533209], [0.102424, 1.236072, 15.439747], [0.078447, 4.246029, 16.446156], [7.966873, 2.236497, 17.459469], [6.391323, 0.262707, 18.42249], [0.078447, 3.235501, 0.988775], [7.980174, 1.263132, 1.995184], [7.897961, 4.250032, 2.901722], [0.3915, 2.213315, 4.105708], [8.26925, 0.285889, 13.329222], [8.640538, 3.231498, 12.125236], [6.982776, 1.236072, 11.218698], [0.704552, 4.246029, 10.212289], [8.571627, 2.236497, 9.198976], [6.996077, 0.262707, 8.235955], [0.704552, 3.235501, 7.222642], [8.558326, 1.263132, 6.216233], [8.640538, 4.250032, 5.309695], [0.020211, 8.213825, 14.533209], [1.677974, 6.218399, 15.439747], [1.653997, 9.228356, 16.446156], [0.089123, 7.218823, 17.459469], [7.966873, 5.245033, 18.42249], [1.653997, 8.217828, 0.988775], [0.102424, 6.245458, 1.995184], [0.020211, 9.232358, 2.901722], [1.96705, 7.195641, 4.105708], [0.3915, 5.268216, 13.329222], [0.762788, 8.213825, 12.125236], [8.558326, 6.218399, 11.218698], [2.280102, 9.228356, 10.212289], [0.693877, 7.218823, 9.198976], [8.571627, 5.245033, 8.235955], [2.280102, 8.217828, 7.222642], [0.680576, 6.245458, 6.216233], [0.762788, 9.232358, 5.309695]]}, "relaxed_by_dft_angstrom": {"symbols": ["Mo", "Mo", "Mo", "Mo", "Mo", "Mo", "Mo", "Mo", "Mo", "Mo", "Mo", "Mo", "Mo", "Mo", "Mo", "Mo", "Mo", "Mo", "Mo", "Mo", "Mo", "Mo", "Mo", "Mo", "Mo", "Mo", "Mo", "Mo", "Mo", "Mo", "Mo", "Mo", "Mo", "Mo", "Mo", "Mo", "Mo", "Mo", "Mo", "Mo", "Mo", "Mo", "Mo", "Mo", "Mo", "Mo", "Mo", "Mo", "Mo", "Mo", "Mo", "Mo", "Mo", "Mo", "Mo", "Mo", "Mo", "Mo", "Mo", "Mo", "Mo", "Mo", "Mo", "Mo", "Mo", "Mo", "Mo", "Mo", "Mo", "Mo", "Mo", "Mo", "Mo", "Mo", "Mo", "Mo", "Mo", "Mo", "Mo", "Mo", "Mo", "Mo", "Mo", "Mo", "Mo", "Mo", "Mo", "Mo", "Mo", "Mo", "Mo", "Mo", "Mo", "Mo", "Mo", "Mo", "Mo", "Mo", "Mo", "Mo", "Mo", "Mo", "Mo", "Mo", "Mo", "Mo", "Mo", "Mo"], "cell": [[9.4533, 0.0, 0.0], [0.0, 9.964653, 0.0], [0.0, 0.0, 18.447028]], "positions": [[1.545399, 3.231397, 14.525687], [3.215386, 1.236383, 15.444027], [3.210681, 4.246553, 16.451432], [1.638104, 2.239576, 17.453276], [0.062554, 0.259628, 18.428683], [3.210681, 3.234977, 0.983498], [1.639836, 1.262821, 1.990903], [1.545399, 4.250133, 2.909244], [3.5426, 2.216938, 4.105708], [1.96705, 0.282266, 13.329222], [2.388701, 3.231397, 12.132758], [0.718713, 1.236383, 11.214417], [3.874518, 4.246553, 10.207012], [2.295996, 2.239576, 9.205169], [0.720446, 0.259628, 8.229762], [3.874518, 3.234977, 7.227918], [2.294263, 1.262821, 6.220513], [2.388701, 4.250133, 5.302173], [3.120949, 8.213724, 14.525687], [4.790936, 6.218709, 15.444027], [4.786231, 9.22888, 16.451432], [3.213654, 7.221902, 17.453276], [1.638104, 5.241955, 18.428683], [4.786231, 8.217304, 0.983498], [3.215386, 6.245147, 1.990903], [3.120949, 9.23246, 2.909244], [5.11815, 7.199264, 4.105708], [3.5426, 5.264593, 13.329222], [3.964251, 8.213724, 12.132758], [2.294263, 6.218709, 11.214417], [5.450068, 9.22888, 10.207012], [3.871546, 7.221902, 9.205169], [2.295996, 5.241955, 8.229762], [5.450068, 8.217304, 7.227918], [3.869813, 6.245147, 6.220513], [3.964251, 9.23246, 5.302173], [4.696499, 3.231397, 14.525687], [6.366486, 1.236383, 15.444027], [6.361781, 4.246553, 16.451432], [4.789204, 2.239576, 17.453276], [3.213654, 0.259628, 18.428683], [6.361781, 3.234977, 0.983498], [4.790936, 1.262821, 1.990903], [4.696499, 4.250133, 2.909244], [6.6937, 2.216938, 4.105708], [5.11815, 0.282266, 13.329222], [5.539801, 3.231397, 12.132758], [3.869813, 1.236383, 11.214417], [7.025618, 4.246553, 10.207012], [5.447096, 2.239576, 9.205169], [3.871546, 0.259628, 8.229762], [7.025618, 3.234977, 7.227918], [5.445363, 1.262821, 6.220513], [5.539801, 4.250133, 5.302173], [6.272049, 8.213724, 14.525687], [7.942036, 6.218709, 15.444027], [7.937331, 9.22888, 16.451432], [6.364754, 7.221902, 17.453276], [4.789204, 5.241955, 18.428683], [7.937331, 8.217304, 0.983498], [6.366486, 6.245147, 1.990903], [6.272049, 9.23246, 2.909244], [8.26925, 7.199264, 4.105708], [6.6937, 5.264593, 13.329222], [7.115351, 8.213724, 12.132758], [5.445363, 6.218709, 11.214417], [8.601168, 9.22888, 10.207012], [7.022646, 7.221902, 9.205169], [5.447096, 5.241955, 8.229762], [8.601168, 8.217304, 7.227918], [7.020913, 6.245147, 6.220513], [7.115351, 9.23246, 5.302173], [7.847599, 3.231397, 14.525687], [0.064286, 1.236383, 15.444027], [0.059581, 4.246553, 16.451432], [7.940304, 2.239576, 17.453276], [6.364754, 0.259628, 18.428683], [0.059581, 3.234977, 0.983498], [7.942036, 1.262821, 1.990903], [7.847599, 4.250133, 2.909244], [0.3915, 2.216938, 4.105708], [8.26925, 0.282266, 13.329222], [8.690901, 3.231397, 12.132758], [7.020913, 1.236383, 11.214417], [0.723418, 4.246553, 10.207012], [8.598196, 2.239576, 9.205169], [7.022646, 0.259628, 8.229762], [0.723418, 3.234977, 7.227918], [8.596463, 1.262821, 6.220513], [8.690901, 4.250133, 5.302173], [-0.030151, 8.213724, 14.525687], [1.639836, 6.218709, 15.444027], [1.635131, 9.22888, 16.451432], [0.062554, 7.221902, 17.453276], [7.940304, 5.241955, 18.428683], [1.635131, 8.217304, 0.983498], [0.064286, 6.245147, 1.990903], [-0.030151, 9.23246, 2.909244], [1.96705, 7.199264, 4.105708], [0.3915, 5.264593, 13.329222], [0.813151, 8.213724, 12.132758], [8.596463, 6.218709, 11.214417], [2.298968, 9.22888, 10.207012], [0.720446, 7.221902, 9.205169], [8.598196, 5.241955, 8.229762], [2.298968, 8.217304, 7.227918], [0.718713, 6.245147, 6.220513], [0.813151, 9.23246, 5.302173]]}}, {"cell": "Σ5(310) tilt boundary with one Na", "site": "in place of one Mo, 0.1 Å from site 1, 14 neighbours at 2.68–3.35 Å and the next at 4.06", "energy_from_the_grain_eV": -0.669, "k_mesh": [4, 3, 2], "energy_eV": -532997.1323959423, "stress_GPa": [[2.9069, -0.0, 0.0231], [-0.0, 1.5694, -0.0], [0.0231, -0.0, -0.0654]], "total_site_moment_bohr_magnetons": 0.0, "start_made_by": "relaxation in the learned potential PET-OMat", "start_angstrom": {"symbols": ["Mo", "Mo", "Mo", "Mo", "Mo", "Mo", "Mo", "Mo", "Mo", "Mo", "Mo", "Mo", "Mo", "Mo", "Mo", "Mo", "Mo", "Mo", "Mo", "Mo", "Mo", "Mo", "Mo", "Mo", "Mo", "Mo", "Mo", "Mo", "Mo", "Mo", "Mo", "Mo", "Mo", "Mo", "Mo", "Mo", "Mo", "Mo", "Mo", "Mo", "Mo", "Mo", "Mo", "Mo", "Na", "Mo", "Mo", "Mo", "Mo", "Mo", "Mo", "Mo", "Mo", "Mo", "Mo", "Mo", "Mo", "Mo", "Mo", "Mo", "Mo", "Mo", "Mo", "Mo", "Mo", "Mo", "Mo", "Mo", "Mo", "Mo", "Mo", "Mo", "Mo", "Mo", "Mo", "Mo", "Mo", "Mo", "Mo", "Mo", "Mo", "Mo", "Mo", "Mo", "Mo", "Mo", "Mo", "Mo", "Mo", "Mo", "Mo", "Mo", "Mo", "Mo", "Mo", "Mo", "Mo", "Mo", "Mo", "Mo", "Mo", "Mo", "Mo", "Mo", "Mo", "Mo", "Mo", "Mo"], "cell": [[9.4533, 0.0, 0.0], [0.0, 9.964653, 0.0], [0.0, 0.0, 18.447028]], "positions": [[1.548584, 3.235181, 14.530275], [3.2172, 1.238568, 15.450995], [3.213092, 4.252103, 16.453165], [1.64102, 2.243718, 17.459955], [0.061427, 0.265694, 18.436838], [3.218862, 3.239682, 0.983564], [1.637545, 1.271237, 2.001945], [1.562422, 4.256642, 2.909071], [3.521632, 2.254137, 4.110608], [1.968191, 0.289074, 13.334998], [2.387799, 3.235181, 12.139721], [0.719182, 1.238568, 11.218999], [3.873703, 4.252682, 10.21726], [2.295363, 2.243718, 9.21004], [0.721904, 0.262573, 8.228408], [3.869098, 3.243181, 7.242232], [2.298837, 1.271237, 6.221021], [2.373961, 4.256642, 5.313896], [3.121854, 8.219515, 14.533244], [4.792831, 6.223495, 15.445934], [4.78926, 9.232664, 16.457672], [3.21684, 7.22666, 17.45785], [1.643402, 5.245496, 18.433671], [4.792543, 8.206654, 0.986705], [3.223136, 6.244306, 1.998652], [3.118467, 9.232359, 2.918541], [5.115406, 7.19699, 4.105732], [3.542147, 5.270469, 13.334113], [3.961662, 8.218529, 12.137027], [2.2926, 6.222306, 11.22172], [5.450166, 9.232179, 10.215315], [3.867308, 7.229232, 9.210597], [2.292982, 5.245496, 8.236324], [5.447464, 8.203456, 7.240601], [3.86622, 6.249802, 6.225246], [3.982014, 9.247664, 5.304624], [4.694413, 3.235681, 14.527867], [6.369225, 1.240804, 15.440781], [6.364495, 4.250476, 16.450977], [4.793686, 2.246364, 17.442603], [3.21448, 0.262573, 18.441587], [6.368728, 3.239068, 0.971536], [4.76026, 1.251816, 1.953815], [4.692653, 4.26178, 2.922813], [6.694841, 2.075484, 4.111484], [5.117168, 0.283974, 13.333716], [5.540245, 3.236943, 12.146525], [3.867316, 1.238975, 11.221441], [7.025186, 4.250476, 10.219017], [5.446378, 2.249504, 9.239009], [3.874956, 0.265694, 8.233157], [7.020954, 3.239068, 7.25143], [5.429044, 1.248187, 6.332556], [5.49404, 4.296322, 5.347177], [6.273061, 8.217193, 14.529088], [7.947029, 6.224776, 15.444413], [7.939516, 9.232179, 16.454679], [6.369199, 7.222006, 17.452839], [4.793411, 5.244695, 18.426354], [7.942217, 8.203456, 0.982365], [6.373593, 6.235902, 1.99259], [6.270648, 9.19744, 2.895311], [8.274277, 7.19699, 4.117235], [6.694841, 5.27142, 13.334998], [7.116622, 8.217193, 12.140907], [5.442653, 6.224776, 11.225581], [8.600421, 9.232664, 10.212323], [7.020485, 7.222006, 9.217156], [5.443499, 5.2434, 8.249982], [8.597138, 8.206654, 7.236261], [7.016089, 6.235902, 6.230376], [7.119036, 9.19744, 5.327656], [7.849439, 3.236943, 14.52347], [0.069066, 1.238975, 15.448554], [0.062678, 4.252682, 16.452734], [7.943306, 2.249504, 17.430986], [6.363783, 0.260952, 18.41964], [0.067283, 3.243181, 0.980734], [7.960639, 1.248187, 1.890411], [7.895644, 4.296322, 2.87579], [0.41475, 2.254137, 4.11236], [8.272515, 0.283974, 13.336279], [8.69527, 3.235681, 12.142128], [7.020458, 1.240804, 11.229213], [0.723289, 4.252103, 10.216829], [8.595997, 2.246364, 9.227392], [7.0259, 0.260952, 8.250355], [0.717519, 3.239682, 7.239402], [8.629422, 1.251816, 6.269152], [8.697031, 4.26178, 5.300154], [-0.025279, 8.218529, 14.532968], [1.643782, 6.222306, 15.448275], [1.63898, 9.231053, 16.446694], [0.069076, 7.229232, 17.459398], [7.946184, 5.2434, 18.420013], [1.639866, 8.230102, 0.987443], [0.070163, 6.249802, 1.99772], [-0.045631, 9.247664, 2.918343], [1.968191, 7.203653, 4.111484], [0.394236, 5.270469, 13.335883], [0.814529, 8.219515, 12.136751], [8.596852, 6.223495, 11.22406], [2.297401, 9.231053, 10.2233], [0.719543, 7.22666, 9.212145], [8.596272, 5.244695, 8.243641], [2.296516, 8.230102, 7.235523], [0.713246, 6.244306, 6.224314], [0.817916, 9.232359, 5.304426]]}, "relaxed_by_dft_angstrom": {"symbols": ["Mo", "Mo", "Mo", "Mo", "Mo", "Mo", "Mo", "Mo", "Mo", "Mo", "Mo", "Mo", "Mo", "Mo", "Mo", "Mo", "Mo", "Mo", "Mo", "Mo", "Mo", "Mo", "Mo", "Mo", "Mo", "Mo", "Mo", "Mo", "Mo", "Mo", "Mo", "Mo", "Mo", "Mo", "Mo", "Mo", "Mo", "Mo", "Mo", "Mo", "Mo", "Mo", "Mo", "Mo", "Na", "Mo", "Mo", "Mo", "Mo", "Mo", "Mo", "Mo", "Mo", "Mo", "Mo", "Mo", "Mo", "Mo", "Mo", "Mo", "Mo", "Mo", "Mo", "Mo", "Mo", "Mo", "Mo", "Mo", "Mo", "Mo", "Mo", "Mo", "Mo", "Mo", "Mo", "Mo", "Mo", "Mo", "Mo", "Mo", "Mo", "Mo", "Mo", "Mo", "Mo", "Mo", "Mo", "Mo", "Mo", "Mo", "Mo", "Mo", "Mo", "Mo", "Mo", "Mo", "Mo", "Mo", "Mo", "Mo", "Mo", "Mo", "Mo", "Mo", "Mo", "Mo", "Mo", "Mo"], "cell": [[9.4533, 0.0, 0.0], [0.0, 9.964653, 0.0], [0.0, 0.0, 18.447028]], "positions": [[1.542529, 3.232875, 14.526415], [3.217649, 1.234134, 15.454218], [3.205703, 4.249147, 16.45218], [1.633959, 2.242751, 17.45841], [0.056965, 0.265309, 18.436172], [3.207742, 3.236906, 0.984601], [1.641581, 1.276196, 2.006808], [1.546564, 4.259831, 2.910948], [3.518759, 2.248953, 4.114682], [1.968191, 0.291181, 13.334997], [2.393854, 3.232875, 12.143579], [0.718734, 1.234134, 11.215777], [3.879915, 4.2504, 10.21801], [2.302424, 2.242751, 9.211584], [0.726875, 0.259949, 8.230099], [3.882904, 3.236974, 7.236939], [2.294802, 1.276196, 6.216158], [2.389818, 4.259831, 5.312019], [3.111568, 8.218984, 14.5308], [4.79138, 6.221616, 15.446034], [4.783083, 9.229836, 16.456435], [3.209768, 7.224934, 17.457973], [1.635522, 5.240567, 18.433451], [4.786283, 8.20462, 0.988441], [3.217939, 6.241801, 1.9932], [3.122143, 9.232603, 2.916706], [5.104995, 7.210656, 4.102804], [3.543853, 5.268007, 13.335195], [3.970623, 8.218267, 12.140621], [2.295175, 6.218453, 11.22244], [5.457669, 9.231667, 10.218138], [3.875007, 7.226939, 9.210223], [2.300861, 5.240567, 8.236544], [5.453321, 8.206104, 7.237946], [3.875204, 6.246689, 6.228952], [3.980524, 9.260753, 5.301537], [4.688098, 3.234935, 14.525129], [6.369092, 1.240264, 15.44073], [6.358282, 4.249166, 16.452478], [4.78939, 2.245806, 17.445896], [3.209507, 0.259949, 18.439896], [6.356896, 3.236906, 0.991454], [4.769891, 1.260571, 1.955513], [4.685964, 4.265009, 2.929039], [6.694841, 2.072123, 4.111483], [5.116755, 0.286819, 13.333291], [5.54642, 3.238084, 12.148508], [3.866459, 1.236838, 11.216988], [7.031401, 4.249166, 10.217516], [5.455599, 2.250057, 9.235722], [3.879417, 0.265309, 8.233823], [7.032786, 3.236906, 7.231513], [5.434454, 1.246927, 6.325269], [5.509207, 4.302878, 5.33385], [6.265795, 8.218028, 14.52725], [7.945433, 6.223547, 15.446533], [7.932013, 9.231667, 16.451857], [6.362134, 7.2209, 17.452777], [4.787265, 5.24337, 18.426534], [7.936362, 8.206104, 0.985021], [6.368754, 6.242977, 2.000307], [6.268416, 9.20999, 2.897615], [8.284687, 7.210656, 4.120163], [6.694841, 5.268289, 13.334997], [7.123887, 8.218028, 12.142745], [5.44425, 6.223547, 11.223462], [8.606599, 9.229836, 10.21356], [7.027548, 7.2209, 9.217218], [5.450113, 5.242428, 8.247031], [8.603399, 8.20462, 7.234526], [7.020928, 6.242977, 6.222659], [7.121267, 9.20999, 5.325352], [7.843263, 3.238084, 14.521487], [0.069924, 1.236838, 15.453007], [0.056467, 4.2504, 16.451984], [7.934083, 2.250057, 17.434273], [6.363191, 0.257873, 18.419117], [0.053479, 3.236974, 0.986028], [7.955229, 1.246927, 1.897697], [7.880476, 4.302878, 2.889117], [0.417623, 2.248953, 4.108285], [8.272927, 0.286819, 13.336704], [8.701585, 3.234935, 12.144865], [7.020591, 1.240264, 11.229264], [0.73068, 4.249147, 10.217814], [8.600293, 2.245806, 9.224099], [7.026491, 0.257873, 8.250878], [0.72864, 3.236906, 7.238365], [8.619792, 1.260571, 6.267454], [8.703719, 4.265009, 5.293928], [-0.03424, 8.218267, 14.529373], [1.641208, 6.218453, 15.447555], [1.631651, 9.229521, 16.446993], [0.061376, 7.226939, 17.459771], [7.93957, 5.242428, 18.422963], [1.631174, 8.226224, 0.992623], [0.061179, 6.246689, 1.994014], [-0.044142, 9.260753, 2.921429], [1.968191, 7.20713, 4.111483], [0.392529, 5.268007, 13.3348], [0.824814, 8.218984, 12.139195], [8.598303, 6.221616, 11.22396], [2.304732, 9.229521, 10.223002], [0.726614, 7.224934, 9.212022], [8.602417, 5.24337, 8.24346], [2.305209, 8.226224, 7.230344], [0.718443, 6.241801, 6.229767], [0.81424, 9.232603, 5.30626]]}}, {"cell": "Σ5(310) tilt boundary with one Na", "site": "in place of one Mo, 0.1 Å from site 2, with like sites only 2.54 Å apart, 13 neighbours at 2.56–3.25 Å and the next at 3.80", "energy_from_the_grain_eV": -0.496, "k_mesh": [4, 3, 2], "energy_eV": -532996.9617851049, "stress_GPa": [[3.0968, -0.1127, 0.0106], [-0.1127, 1.6826, 0.2181], [0.0106, 0.2181, 0.085]], "total_site_moment_bohr_magnetons": 0.0, "start_made_by": "relaxation in the learned potential PET-OMat", "start_angstrom": {"symbols": ["Mo", "Mo", "Mo", "Mo", "Mo", "Mo", "Mo", "Mo", "Mo", "Mo", "Mo", "Mo", "Mo", "Mo", "Mo", "Mo", "Mo", "Mo", "Mo", "Mo", "Mo", "Mo", "Mo", "Mo", "Mo", "Mo", "Mo", "Mo", "Mo", "Mo", "Mo", "Mo", "Mo", "Mo", "Mo", "Mo", "Mo", "Mo", "Mo", "Mo", "Mo", "Mo", "Mo", "Mo", "Mo", "Mo", "Mo", "Mo", "Mo", "Mo", "Mo", "Mo", "Mo", "Mo", "Mo", "Mo", "Mo", "Mo", "Mo", "Mo", "Mo", "Na", "Mo", "Mo", "Mo", "Mo", "Mo", "Mo", "Mo", "Mo", "Mo", "Mo", "Mo", "Mo", "Mo", "Mo", "Mo", "Mo", "Mo", "Mo", "Mo", "Mo", "Mo", "Mo", "Mo", "Mo", "Mo", "Mo", "Mo", "Mo", "Mo", "Mo", "Mo", "Mo", "Mo", "Mo", "Mo", "Mo", "Mo", "Mo", "Mo", "Mo", "Mo", "Mo", "Mo", "Mo", "Mo", "Mo"], "cell": [[9.4533, 0.0, 0.0], [0.0, 9.964653, 0.0], [0.0, 0.0, 18.447028]], "positions": [[1.546936, 3.240303, 14.52998], [3.216189, 1.251808, 15.440098], [3.210402, 4.265193, 16.456721], [1.638654, 2.255605, 17.454028], [0.060192, 0.281045, 18.42624], [3.213954, 3.245207, 0.984686], [1.639208, 1.278936, 1.990134], [1.547656, 4.2639, 2.913648], [3.557081, 2.198835, 4.10436], [1.967334, 0.286384, 13.332823], [2.391454, 3.229035, 12.139789], [0.720159, 1.230241, 11.216826], [3.876075, 4.23866, 10.215298], [2.298276, 2.228156, 9.209927], [0.724091, 0.248537, 8.232535], [3.874389, 3.216176, 7.236995], [2.297436, 1.247144, 6.217669], [2.39174, 4.231611, 5.307371], [3.123606, 8.225145, 14.535775], [4.791714, 6.232804, 15.450255], [4.78655, 9.249188, 16.443409], [3.212769, 7.238159, 17.459605], [1.634593, 5.271636, 18.428339], [4.767217, 8.221332, 0.945693], [3.222905, 6.255776, 1.99314], [3.097331, 9.241538, 2.903287], [5.093539, 7.05181, 4.175632], [3.542002, 5.271951, 13.337844], [3.967175, 8.21245, 12.14368], [2.292328, 6.215342, 11.216757], [5.452236, 9.222689, 10.216602], [3.875288, 7.213993, 9.217446], [2.296674, 5.227647, 8.240836], [5.452217, 8.206388, 7.243209], [3.869453, 6.228646, 6.241933], [3.955719, 9.188871, 5.309496], [4.697176, 3.247155, 14.524073], [6.366711, 1.248027, 15.453774], [6.362823, 4.262916, 16.452471], [4.789388, 2.261089, 17.434757], [3.213659, 0.277781, 18.421689], [6.36416, 3.260244, 0.981302], [4.762875, 1.33326, 1.933984], [4.695711, 4.272806, 2.918612], [6.709722, 2.289233, 4.102071], [5.11945, 0.289687, 13.330732], [5.542219, 3.229426, 12.136961], [3.869151, 1.231938, 11.217253], [7.0298, 4.238171, 10.21527], [5.449472, 2.227639, 9.209884], [3.876294, 0.247445, 8.234517], [7.029778, 3.212668, 7.241662], [5.450523, 1.243193, 6.212631], [5.528353, 4.227343, 5.320655], [6.273362, 8.226523, 14.528439], [7.939327, 6.233396, 15.451678], [7.93561, 9.250497, 16.446146], [6.36598, 7.24249, 17.454645], [4.790906, 5.248895, 18.432515], [7.957783, 8.23229, 0.960208], [6.369781, 6.277178, 1.990734], [6.228668, 9.314676, 3.001381], [8.296439, 7.179651, 4.143091], [6.696276, 5.269619, 13.333023], [7.119415, 8.210458, 12.139924], [5.443268, 6.214864, 11.223317], [8.605414, 9.218962, 10.211342], [7.025827, 7.210233, 9.217876], [5.451191, 5.227912, 8.242768], [8.591624, 8.210463, 7.228766], [7.018137, 6.208699, 6.23268], [7.13016, 9.195162, 5.407219], [7.849521, 3.244817, 14.525767], [0.063014, 1.250655, 15.441333], [0.060652, 4.266043, 16.457263], [7.942693, 2.261733, 17.443978], [6.363977, 0.27209, 18.448923], [0.064347, 3.251523, 0.987827], [7.97557, 1.328071, 1.971737], [7.850229, 4.281629, 2.913596], [0.404382, 2.211809, 4.113709], [8.27209, 0.283456, 13.331372], [8.69407, 3.224729, 12.137636], [7.021678, 1.232941, 11.223504], [0.726386, 4.236275, 10.212062], [8.600845, 2.228838, 9.209214], [7.025549, 0.250846, 8.250446], [0.725316, 3.219015, 7.230497], [8.592841, 1.241708, 6.219271], [8.691905, 4.239283, 5.31221], [-0.027742, 8.222895, 14.537982], [1.639549, 6.229878, 15.430998], [1.635142, 9.244694, 16.459597], [0.059906, 7.242614, 17.467411], [7.933959, 5.253538, 18.433859], [1.639482, 8.236446, 0.990371], [0.067549, 6.261443, 1.99353], [-0.007787, 9.248161, 2.890947], [1.968051, 7.187143, 4.11287], [0.393793, 5.26705, 13.336445], [0.817336, 8.210255, 12.144308], [8.596305, 6.213355, 11.221778], [2.300978, 9.22111, 10.215767], [0.725829, 7.209817, 9.220624], [8.601759, 5.234255, 8.237594], [2.293228, 8.206339, 7.236862], [0.722633, 6.230196, 6.229788], [0.817748, 9.220025, 5.300906]]}, "relaxed_by_dft_angstrom": {"symbols": ["Mo", "Mo", "Mo", "Mo", "Mo", "Mo", "Mo", "Mo", "Mo", "Mo", "Mo", "Mo", "Mo", "Mo", "Mo", "Mo", "Mo", "Mo", "Mo", "Mo", "Mo", "Mo", "Mo", "Mo", "Mo", "Mo", "Mo", "Mo", "Mo", "Mo", "Mo", "Mo", "Mo", "Mo", "Mo", "Mo", "Mo", "Mo", "Mo", "Mo", "Mo", "Mo", "Mo", "Mo", "Mo", "Mo", "Mo", "Mo", "Mo", "Mo", "Mo", "Mo", "Mo", "Mo", "Mo", "Mo", "Mo", "Mo", "Mo", "Mo", "Mo", "Na", "Mo", "Mo", "Mo", "Mo", "Mo", "Mo", "Mo", "Mo", "Mo", "Mo", "Mo", "Mo", "Mo", "Mo", "Mo", "Mo", "Mo", "Mo", "Mo", "Mo", "Mo", "Mo", "Mo", "Mo", "Mo", "Mo", "Mo", "Mo", "Mo", "Mo", "Mo", "Mo", "Mo", "Mo", "Mo", "Mo", "Mo", "Mo", "Mo", "Mo", "Mo", "Mo", "Mo", "Mo", "Mo", "Mo"], "cell": [[9.4533, 0.0, 0.0], [0.0, 9.964653, 0.0], [0.0, 0.0, 18.447028]], "positions": [[1.544483, 3.2414, 14.531554], [3.215306, 1.255061, 15.44218], [3.205474, 4.266825, 16.4559], [1.635505, 2.255406, 17.457052], [0.060329, 0.281259, 18.426478], [3.210802, 3.247809, 0.987183], [1.641938, 1.273697, 1.994638], [1.544647, 4.26532, 2.915834], [3.559127, 2.204293, 4.102231], [1.962973, 0.287566, 13.330681], [2.391221, 3.231081, 12.141958], [0.716856, 1.227971, 11.216491], [3.877341, 4.23662, 10.2159], [2.300615, 2.225365, 9.211528], [0.725434, 0.246953, 8.23249], [3.880479, 3.213864, 7.234285], [2.297658, 1.250717, 6.221128], [2.396835, 4.236642, 5.303557], [3.125144, 8.229203, 14.538984], [4.792511, 6.234503, 15.450642], [4.782526, 9.254323, 16.440099], [3.209486, 7.241047, 17.458131], [1.631183, 5.273924, 18.427718], [4.76358, 8.225405, 0.947703], [3.221404, 6.259914, 1.984984], [3.105649, 9.243473, 2.905927], [5.106329, 7.059208, 4.191351], [3.535244, 5.275138, 13.340886], [3.975986, 8.206251, 12.149471], [2.291931, 6.210093, 11.213105], [5.455316, 9.221312, 10.217998], [3.879397, 7.213507, 9.217032], [2.297816, 5.227328, 8.242838], [5.459427, 8.208057, 7.238889], [3.870816, 6.222272, 6.246642], [3.951563, 9.182769, 5.310846], [4.693331, 3.249696, 14.520725], [6.366857, 1.250663, 15.452486], [6.358247, 4.263644, 16.447734], [4.785729, 2.259736, 17.435387], [3.208176, 0.278726, 18.423866], [6.357351, 3.263935, 0.983517], [4.766136, 1.330372, 1.943345], [4.697718, 4.282686, 2.920288], [6.709962, 2.263297, 4.096171], [5.115452, 0.291726, 13.33013], [5.541585, 3.230856, 12.135251], [3.867369, 1.2281, 11.217205], [7.031277, 4.2344, 10.213269], [5.452629, 2.224882, 9.208719], [3.877912, 0.247609, 8.234256], [7.034296, 3.212363, 7.237278], [5.445122, 1.242399, 6.210523], [5.537687, 4.226229, 5.317175], [6.269725, 8.227114, 14.524129], [7.938955, 6.236041, 15.452537], [7.929153, 9.254751, 16.442878], [6.360776, 7.240951, 17.452049], [4.787786, 5.249255, 18.430751], [7.947908, 8.234858, 0.958507], [6.371075, 6.288057, 1.987517], [6.239759, 9.315251, 3.009125], [8.304304, 7.175198, 4.146913], [6.692644, 5.266727, 13.331939], [7.127329, 8.208528, 12.144246], [5.442635, 6.212243, 11.219566], [8.608967, 9.213654, 10.211992], [7.028034, 7.208623, 9.217108], [5.451954, 5.227752, 8.242243], [8.596806, 8.209462, 7.222743], [7.0169, 6.209626, 6.236897], [7.135883, 9.203045, 5.401504], [7.844905, 3.246522, 14.522619], [0.066047, 1.253679, 15.441676], [0.055647, 4.265132, 16.457268], [7.938499, 2.26246, 17.443207], [6.359145, 0.27101, 18.453335], [0.060625, 3.251837, 0.99026], [7.976002, 1.319057, 1.96562], [7.838686, 4.28508, 2.916273], [0.401964, 2.227349, 4.114691], [8.269577, 0.285173, 13.330717], [8.694717, 3.221697, 12.136054], [7.020209, 1.229574, 11.22386], [0.727565, 4.233864, 10.21181], [8.602283, 2.224195, 9.208472], [7.028064, 0.250378, 8.249709], [0.729514, 3.217717, 7.226701], [8.593831, 1.240698, 6.208247], [8.68891, 4.241768, 5.309142], [-0.031767, 8.225765, 14.539406], [1.640278, 6.235669, 15.426558], [1.63102, 9.24601, 16.459549], [0.056832, 7.242308, 17.464829], [7.930707, 5.25489, 18.434598], [1.634802, 8.239296, 0.993423], [0.065962, 6.261743, 1.992564], [-0.026149, 9.242592, 2.902272], [1.982573, 7.18542, 4.117603], [0.386411, 5.260746, 13.335007], [0.824671, 8.205339, 12.151174], [8.595723, 6.207495, 11.218571], [2.304564, 9.217573, 10.221235], [0.729614, 7.206884, 9.222502], [8.601587, 5.231841, 8.236385], [2.295638, 8.206841, 7.23727], [0.727396, 6.228969, 6.231297], [0.837945, 9.224197, 5.293911]]}}, {"cell": "Σ5(310) tilt boundary with one Na", "site": "in place of one Mo, 0.1 Å from site 3, 13 neighbours at 2.68–3.22 Å and the next at 3.86", "energy_from_the_grain_eV": -0.208, "k_mesh": [4, 3, 2], "energy_eV": -532996.6742150455, "stress_GPa": [[2.8853, 0.0188, -0.0621], [0.0188, 1.6039, -0.0836], [-0.0621, -0.0836, 0.1363]], "total_site_moment_bohr_magnetons": 0.0, "start_made_by": "relaxation in the learned potential PET-OMat", "start_angstrom": {"symbols": ["Mo", "Mo", "Mo", "Mo", "Mo", "Mo", "Mo", "Mo", "Mo", "Mo", "Mo", "Mo", "Mo", "Mo", "Mo", "Mo", "Mo", "Mo", "Mo", "Mo", "Mo", "Mo", "Mo", "Mo", "Mo", "Mo", "Mo", "Mo", "Mo", "Mo", "Mo", "Mo", "Mo", "Mo", "Mo", "Mo", "Mo", "Mo", "Mo", "Mo", "Mo", "Mo", "Na", "Mo", "Mo", "Mo", "Mo", "Mo", "Mo", "Mo", "Mo", "Mo", "Mo", "Mo", "Mo", "Mo", "Mo", "Mo", "Mo", "Mo", "Mo", "Mo", "Mo", "Mo", "Mo", "Mo", "Mo", "Mo", "Mo", "Mo", "Mo", "Mo", "Mo", "Mo", "Mo", "Mo", "Mo", "Mo", "Mo", "Mo", "Mo", "Mo", "Mo", "Mo", "Mo", "Mo", "Mo", "Mo", "Mo", "Mo", "Mo", "Mo", "Mo", "Mo", "Mo", "Mo", "Mo", "Mo", "Mo", "Mo", "Mo", "Mo", "Mo", "Mo", "Mo", "Mo", "Mo", "Mo"], "cell": [[9.4533, 0.0, 0.0], [0.0, 9.964653, 0.0], [0.0, 0.0, 18.447028]], "positions": [[1.543222, 3.231467, 14.526411], [3.215382, 1.238127, 15.441491], [3.208727, 4.248289, 16.440548], [1.638858, 2.23728, 17.453589], [0.057755, 0.259111, 18.436054], [3.188234, 3.265536, 0.959901], [1.636948, 1.257092, 1.987862], [1.538557, 4.246617, 2.909982], [3.489569, 2.261056, 4.212809], [1.968008, 0.283333, 13.338173], [2.390195, 3.236034, 12.137675], [0.720084, 1.242988, 11.222858], [3.877655, 4.255273, 10.216066], [2.299894, 2.246308, 9.214482], [0.721769, 0.265351, 8.239571], [3.882131, 3.246595, 7.246638], [2.296317, 1.277922, 6.233628], [2.394642, 4.245092, 5.30757], [3.121875, 8.215534, 14.530405], [4.790252, 6.218413, 15.443127], [4.784289, 9.228918, 16.453863], [3.216421, 7.211275, 17.452756], [1.635561, 5.234348, 18.429366], [4.784102, 8.221465, 0.994183], [3.213394, 6.235917, 1.990683], [3.038891, 9.166015, 2.933916], [5.120771, 7.197766, 4.105019], [3.543255, 5.268291, 13.331719], [3.964178, 8.219582, 12.136432], [2.295947, 6.225776, 11.2205], [5.452245, 9.236707, 10.210454], [3.874733, 7.231164, 9.210423], [2.301034, 5.250722, 8.238112], [5.454264, 8.228057, 7.227646], [3.873588, 6.254204, 6.229888], [3.967733, 9.239377, 5.29236], [4.697836, 3.227735, 14.531576], [6.366276, 1.237896, 15.439793], [6.360445, 4.247747, 16.439216], [4.789016, 2.236633, 17.464927], [3.195743, 0.243497, 18.415218], [6.386026, 3.269627, 0.954262], [4.808733, 1.276576, 2.09712], [4.684674, 4.263354, 2.899633], [6.790097, 2.277245, 4.186685], [5.118793, 0.284885, 13.333104], [5.540525, 3.237337, 12.135204], [3.871662, 1.243188, 11.219181], [7.027403, 4.255373, 10.215176], [5.451565, 2.246487, 9.207591], [3.875728, 0.266045, 8.231649], [7.02901, 3.25034, 7.238723], [5.450736, 1.275676, 6.212557], [5.54898, 4.264377, 5.30573], [6.271703, 8.214473, 14.529645], [7.941539, 6.218921, 15.450291], [7.937809, 9.22642, 16.458143], [6.36192, 7.210625, 17.45339], [4.785882, 5.246731, 18.424605], [7.937415, 8.203478, 0.980928], [6.363991, 6.23845, 1.99172], [6.315344, 9.159679, 2.935791], [8.274501, 7.190705, 4.104402], [6.694735, 5.268529, 13.332138], [7.114844, 8.220667, 12.136525], [5.446215, 6.22793, 11.219727], [8.602505, 9.236876, 10.210511], [7.02473, 7.231657, 9.210267], [5.451539, 5.250594, 8.236828], [8.604873, 8.225366, 7.231001], [7.023601, 6.254762, 6.228475], [7.125204, 9.239373, 5.29451], [7.847182, 3.232353, 14.526819], [0.064159, 1.233296, 15.453507], [0.058733, 4.24153, 16.456605], [7.939499, 2.234706, 17.45433], [6.384833, 0.237801, 18.401111], [0.061496, 3.22695, 0.987748], [7.931687, 1.252006, 2.002483], [7.847137, 4.244537, 2.906387], [0.403537, 2.206522, 4.110839], [8.269258, 0.284557, 13.337765], [8.69213, 3.237364, 12.136525], [7.021918, 1.243906, 11.219928], [0.725501, 4.254515, 10.215588], [8.599687, 2.247765, 9.215394], [7.023687, 0.269974, 8.231209], [0.72334, 3.244555, 7.24409], [8.605428, 1.271952, 6.237958], [8.710191, 4.264055, 5.30432], [-0.033485, 8.210608, 14.516007], [1.6382, 6.220759, 15.448311], [1.636038, 9.228803, 16.461419], [0.062141, 7.229368, 17.44969], [7.933276, 5.228155, 18.430076], [1.632612, 8.207821, 0.98228], [0.061122, 6.237219, 1.990536], [-0.030783, 9.230811, 2.907845], [1.960819, 7.177367, 4.116988], [0.392111, 5.267897, 13.333761], [0.813536, 8.218735, 12.137413], [8.596921, 6.227375, 11.221505], [2.302122, 9.236259, 10.2109], [0.723467, 7.231454, 9.214895], [8.601711, 5.251455, 8.237016], [2.301634, 8.226761, 7.230976], [0.716094, 6.256813, 6.244195], [0.814747, 9.236546, 5.303298]]}, "relaxed_by_dft_angstrom": {"symbols": ["Mo", "Mo", "Mo", "Mo", "Mo", "Mo", "Mo", "Mo", "Mo", "Mo", "Mo", "Mo", "Mo", "Mo", "Mo", "Mo", "Mo", "Mo", "Mo", "Mo", "Mo", "Mo", "Mo", "Mo", "Mo", "Mo", "Mo", "Mo", "Mo", "Mo", "Mo", "Mo", "Mo", "Mo", "Mo", "Mo", "Mo", "Mo", "Mo", "Mo", "Mo", "Mo", "Na", "Mo", "Mo", "Mo", "Mo", "Mo", "Mo", "Mo", "Mo", "Mo", "Mo", "Mo", "Mo", "Mo", "Mo", "Mo", "Mo", "Mo", "Mo", "Mo", "Mo", "Mo", "Mo", "Mo", "Mo", "Mo", "Mo", "Mo", "Mo", "Mo", "Mo", "Mo", "Mo", "Mo", "Mo", "Mo", "Mo", "Mo", "Mo", "Mo", "Mo", "Mo", "Mo", "Mo", "Mo", "Mo", "Mo", "Mo", "Mo", "Mo", "Mo", "Mo", "Mo", "Mo", "Mo", "Mo", "Mo", "Mo", "Mo", "Mo", "Mo", "Mo", "Mo", "Mo", "Mo", "Mo"], "cell": [[9.4533, 0.0, 0.0], [0.0, 9.964653, 0.0], [0.0, 0.0, 18.447028]], "positions": [[1.541427, 3.235376, 14.5248], [3.218019, 1.238928, 15.436792], [3.207637, 4.244888, 16.437118], [1.635936, 2.238859, 17.449745], [0.060323, 0.263446, 18.43858], [3.181689, 3.268411, 0.962276], [1.655944, 1.261748, 1.98604], [1.532699, 4.241935, 2.914686], [3.48783, 2.249784, 4.209347], [1.963565, 0.279323, 13.338544], [2.390077, 3.23401, 12.138456], [0.717906, 1.241242, 11.223403], [3.878057, 4.252298, 10.215904], [2.30142, 2.244758, 9.212019], [0.723376, 0.265766, 8.239659], [3.886707, 3.245027, 7.241889], [2.289784, 1.274451, 6.230416], [2.39967, 4.243214, 5.307728], [3.121696, 8.212492, 14.529961], [4.791871, 6.218932, 15.442652], [4.782449, 9.228627, 16.451349], [3.218837, 7.210701, 17.454088], [1.633384, 5.234046, 18.427129], [4.775985, 8.228856, 0.991367], [3.218291, 6.236414, 1.994176], [3.053471, 9.176868, 2.935428], [5.125033, 7.193932, 4.106171], [3.542559, 5.265625, 13.32923], [3.963903, 8.220808, 12.139029], [2.29386, 6.223711, 11.219851], [5.452528, 9.234864, 10.209351], [3.874355, 7.229859, 9.210023], [2.300096, 5.247768, 8.236658], [5.456081, 8.226072, 7.228113], [3.871685, 6.258377, 6.230573], [3.96645, 9.229301, 5.286204], [4.696574, 3.227816, 14.533496], [6.368781, 1.240254, 15.436162], [6.356613, 4.247333, 16.4356], [4.789579, 2.2311, 17.472455], [3.192598, 0.24387, 18.412703], [6.37419, 3.271908, 0.958788], [4.81902, 1.274004, 2.10237], [4.692599, 4.257353, 2.89968], [6.798111, 2.267778, 4.199283], [5.117823, 0.280716, 13.332123], [5.540306, 3.235826, 12.13725], [3.869797, 1.239676, 11.217515], [7.027602, 4.253875, 10.217232], [5.452682, 2.246797, 9.206858], [3.877391, 0.266949, 8.227005], [7.031028, 3.250434, 7.238272], [5.443696, 1.27015, 6.203873], [5.542652, 4.269087, 5.304272], [6.268687, 8.215906, 14.529531], [7.942071, 6.2202, 15.453678], [7.934445, 9.227127, 16.459297], [6.361337, 7.20819, 17.453643], [4.785959, 5.246891, 18.425082], [7.938382, 8.201771, 0.984737], [6.364019, 6.245951, 1.989038], [6.324429, 9.170187, 2.939061], [8.265072, 7.199218, 4.102052], [6.694053, 5.27044, 13.330786], [7.116569, 8.224268, 12.140579], [5.443754, 6.227322, 11.219986], [8.600927, 9.236195, 10.212724], [7.025411, 7.231133, 9.211798], [5.452244, 5.25113, 8.236926], [8.606361, 8.223839, 7.232905], [7.02242, 6.255258, 6.230883], [7.128413, 9.24197, 5.296574], [7.843379, 3.235441, 14.525689], [0.068228, 1.234704, 15.456063], [0.054132, 4.24243, 16.45318], [7.939231, 2.236708, 17.4517], [6.394126, 0.239135, 18.400818], [0.060026, 3.228594, 0.986962], [7.931294, 1.258248, 2.002407], [7.841647, 4.250512, 2.912708], [0.40068, 2.207378, 4.114447], [8.265846, 0.287557, 13.340872], [8.692446, 3.237944, 12.137934], [7.01978, 1.242866, 11.218101], [0.725795, 4.254505, 10.217819], [8.602089, 2.247744, 9.21612], [7.024059, 0.27001, 8.230253], [0.726717, 3.249437, 7.243274], [8.603224, 1.272769, 6.243815], [8.71561, 4.261211, 5.303515], [-0.033779, 8.208621, 14.511145], [1.639489, 6.22046, 15.45132], [1.632506, 9.231319, 16.459126], [0.065381, 7.230798, 17.44948], [7.930773, 5.225296, 18.429012], [1.62945, 8.205242, 0.987661], [0.063852, 6.236544, 1.988293], [-0.027337, 9.228452, 2.907887], [1.959219, 7.180257, 4.113799], [0.390658, 5.27316, 13.331852], [0.814037, 8.217795, 12.140134], [8.593401, 6.226815, 11.220601], [2.302377, 9.235615, 10.208747], [0.720878, 7.23044, 9.214467], [8.600098, 5.251495, 8.23727], [2.300288, 8.225209, 7.231786], [0.718865, 6.257154, 6.239057], [0.815102, 9.234298, 5.301837]]}}, {"cell": "clean Σ5(210) tilt boundary", "k_mesh": [4, 5, 2], "energy_eV": -417259.3642981963, "stress_GPa": [[2.1112, -0.0, -0.0], [-0.0, 2.8849, 0.6803], [-0.0, 0.6803, 0.0646]], "total_site_moment_bohr_magnetons": 0.0, "start_made_by": "relaxation in the learned potential PET-OMat", "start_angstrom": {"symbols": ["Mo", "Mo", "Mo", "Mo", "Mo", "Mo", "Mo", "Mo", "Mo", "Mo", "Mo", "Mo", "Mo", "Mo", "Mo", "Mo", "Mo", "Mo", "Mo", "Mo", "Mo", "Mo", "Mo", "Mo", "Mo", "Mo", "Mo", "Mo", "Mo", "Mo", "Mo", "Mo", "Mo", "Mo", "Mo", "Mo", "Mo", "Mo", "Mo", "Mo", "Mo", "Mo", "Mo", "Mo", "Mo", "Mo", "Mo", "Mo", "Mo", "Mo", "Mo", "Mo", "Mo", "Mo", "Mo", "Mo", "Mo", "Mo", "Mo", "Mo", "Mo", "Mo", "Mo", "Mo", "Mo", "Mo", "Mo", "Mo", "Mo", "Mo", "Mo", "Mo", "Mo", "Mo", "Mo", "Mo", "Mo", "Mo", "Mo", "Mo", "Mo", "Mo", "Mo", "Mo"], "cell": [[9.4533, 0.0, 0.0], [0.0, 7.046074, -0.0], [0.0, -3.053299, 20.233088]], "positions": [[2.997783, 3.640136, 15.778866], [1.420515, 1.489416, 16.31053], [2.972782, -0.55738, 17.06934], [1.408091, 4.330616, 17.81642], [2.986838, 2.212335, 18.487894], [1.411616, 0.116367, 19.184777], [2.984653, -1.9943, 19.892651], [1.409103, 5.977842, 0.371061], [2.987166, 3.867176, 1.078935], [1.411288, 1.771207, 1.775817], [2.983641, -0.347074, 2.447291], [1.397232, 4.540922, 3.194372], [2.996065, 2.494126, 3.953182], [1.422233, 0.343406, 4.484846], [1.345103, -1.209489, 15.034734], [1.476311, 3.193314, 13.77445], [9.368434, 0.974636, 13.608447], [1.586668, -1.137845, 12.573951], [9.403434, 3.758377, 11.776877], [1.529087, 1.619054, 11.233586], [9.423526, -0.430827, 10.546249], [1.545776, 4.414369, 9.717463], [9.406837, 2.364488, 9.030125], [1.525684, 0.225165, 8.486834], [0.011118, 5.121387, 7.689761], [1.490684, 3.008906, 6.655264], [9.354061, 0.790228, 6.489261], [2.920653, 5.193031, 5.228978], [6.148883, 3.640136, 15.778866], [4.571615, 1.489416, 16.31053], [6.123882, -0.55738, 17.06934], [4.559191, 4.330616, 17.81642], [6.137938, 2.212335, 18.487894], [4.562716, 0.116367, 19.184777], [6.135753, -1.9943, 19.892651], [4.560203, 5.977842, 0.371061], [6.138266, 3.867176, 1.078935], [4.562388, 1.771207, 1.775817], [6.134741, -0.347074, 2.447291], [4.548332, 4.540922, 3.194372], [6.147165, 2.494126, 3.953182], [4.573333, 0.343406, 4.484846], [4.496203, -1.209489, 15.034734], [4.627411, 3.193314, 13.77445], [3.066234, 0.974636, 13.608447], [4.737768, -1.137845, 12.573951], [3.101234, 3.758377, 11.776877], [4.680187, 1.619054, 11.233586], [3.121326, -0.430827, 10.546249], [4.696876, 4.414369, 9.717463], [3.104637, 2.364488, 9.030125], [4.676784, 0.225165, 8.486834], [3.162218, 5.121387, 7.689761], [4.641784, 3.008906, 6.655264], [3.051861, 0.790228, 6.489261], [6.071753, 5.193031, 5.228978], [9.299983, 3.640136, 15.778866], [7.722715, 1.489416, 16.31053], [9.274982, -0.55738, 17.06934], [7.710291, 4.330616, 17.81642], [9.289038, 2.212335, 18.487894], [7.713816, 0.116367, 19.184777], [9.286853, -1.9943, 19.892651], [7.711303, 5.977842, 0.371061], [9.289366, 3.867176, 1.078935], [7.713488, 1.771207, 1.775817], [9.285841, -0.347074, 2.447291], [7.699432, 4.540922, 3.194372], [9.298265, 2.494126, 3.953182], [7.724433, 0.343406, 4.484846], [7.647303, -1.209489, 15.034734], [7.778511, 3.193314, 13.77445], [6.217334, 0.974636, 13.608447], [7.888868, -1.137845, 12.573951], [6.252334, 3.758377, 11.776877], [7.831287, 1.619054, 11.233586], [6.272426, -0.430827, 10.546249], [7.847976, 4.414369, 9.717463], [6.255737, 2.364488, 9.030125], [7.827884, 0.225165, 8.486834], [6.313318, 5.121387, 7.689761], [7.792884, 3.008906, 6.655264], [6.202961, 0.790228, 6.489261], [9.222853, 5.193031, 5.228978]]}, "relaxed_by_dft_angstrom": {"symbols": ["Mo", "Mo", "Mo", "Mo", "Mo", "Mo", "Mo", "Mo", "Mo", "Mo", "Mo", "Mo", "Mo", "Mo", "Mo", "Mo", "Mo", "Mo", "Mo", "Mo", "Mo", "Mo", "Mo", "Mo", "Mo", "Mo", "Mo", "Mo", "Mo", "Mo", "Mo", "Mo", "Mo", "Mo", "Mo", "Mo", "Mo", "Mo", "Mo", "Mo", "Mo", "Mo", "Mo", "Mo", "Mo", "Mo", "Mo", "Mo", "Mo", "Mo", "Mo", "Mo", "Mo", "Mo", "Mo", "Mo", "Mo", "Mo", "Mo", "Mo", "Mo", "Mo", "Mo", "Mo", "Mo", "Mo", "Mo", "Mo", "Mo", "Mo", "Mo", "Mo", "Mo", "Mo", "Mo", "Mo", "Mo", "Mo", "Mo", "Mo", "Mo", "Mo", "Mo", "Mo"], "cell": [[9.4533, 0.0, 0.0], [0.0, 7.046074, 0.0], [0.0, -3.053299, 20.233088]], "positions": [[2.954539, 3.603822, 15.80185], [1.395892, 1.450351, 16.31299], [2.915157, -0.58458, 17.067866], [1.364966, 4.325785, 17.814678], [2.950247, 2.198098, 18.488725], [1.375812, 0.106427, 19.184645], [2.944017, -1.994581, 19.902513], [1.368467, 5.978123, 0.361198], [2.951362, 3.877115, 1.079066], [1.374697, 1.785444, 1.774987], [2.940516, -0.342243, 2.449033], [1.339607, 4.568123, 3.195846], [2.971442, 2.533191, 3.950722], [1.378989, 0.37972, 4.461862], [1.226199, -1.214053, 15.004457], [1.498674, 3.257589, 13.785637], [9.393061, 1.011698, 13.588055], [1.709827, -1.13447, 12.574357], [9.481789, 3.753177, 11.771745], [1.596245, 1.622353, 11.228971], [9.508416, -0.436899, 10.548384], [1.630666, 4.420441, 9.715327], [9.473995, 2.361189, 9.034741], [1.604039, 0.230365, 8.491966], [0.134277, 5.118012, 7.689355], [1.515311, 2.971844, 6.675657], [9.376424, 0.725953, 6.478075], [2.801749, 5.197595, 5.259254], [6.105639, 3.603822, 15.80185], [4.546992, 1.450351, 16.31299], [6.066257, -0.58458, 17.067866], [4.516066, 4.325785, 17.814678], [6.101347, 2.198098, 18.488725], [4.526912, 0.106427, 19.184645], [6.095117, -1.994581, 19.902513], [4.519567, 5.978123, 0.361198], [6.102462, 3.877115, 1.079066], [4.525797, 1.785444, 1.774987], [6.091616, -0.342243, 2.449033], [4.490707, 4.568123, 3.195846], [6.122542, 2.533191, 3.950722], [4.530089, 0.37972, 4.461862], [4.377299, -1.214053, 15.004457], [4.649774, 3.257589, 13.785637], [3.090861, 1.011698, 13.588055], [4.860927, -1.13447, 12.574357], [3.179589, 3.753177, 11.771745], [4.747345, 1.622353, 11.228971], [3.206216, -0.436899, 10.548384], [4.781766, 4.420441, 9.715327], [3.171795, 2.361189, 9.034741], [4.755139, 0.230365, 8.491966], [3.285377, 5.118012, 7.689355], [4.666411, 2.971844, 6.675657], [3.074224, 0.725953, 6.478075], [5.952849, 5.197595, 5.259254], [9.256739, 3.603822, 15.80185], [7.698092, 1.450351, 16.31299], [9.217357, -0.58458, 17.067866], [7.667166, 4.325785, 17.814678], [9.252447, 2.198098, 18.488725], [7.678012, 0.106427, 19.184645], [9.246217, -1.994581, 19.902513], [7.670667, 5.978123, 0.361198], [9.253562, 3.877115, 1.079066], [7.676897, 1.785444, 1.774987], [9.242716, -0.342243, 2.449033], [7.641807, 4.568123, 3.195846], [9.273642, 2.533191, 3.950722], [7.681189, 0.37972, 4.461862], [7.528399, -1.214053, 15.004457], [7.800874, 3.257589, 13.785637], [6.241961, 1.011698, 13.588055], [8.012027, -1.13447, 12.574357], [6.330689, 3.753177, 11.771745], [7.898445, 1.622353, 11.228971], [6.357316, -0.436899, 10.548384], [7.932866, 4.420441, 9.715327], [6.322895, 2.361189, 9.034741], [7.906239, 0.230365, 8.491966], [6.436477, 5.118012, 7.689355], [7.817511, 2.971844, 6.675657], [6.225324, 0.725953, 6.478075], [9.103949, 5.197595, 5.259254]]}}, {"cell": "Σ5(210) tilt boundary with one Na", "site": "in place of one Mo, 0.2 Å from site 3, 12 neighbours at 2.57–3.30 Å and the next at 3.76", "energy_from_the_grain_eV": -1.19, "k_mesh": [4, 5, 2], "energy_eV": -413778.2861889003, "stress_GPa": [[1.4402, 0.0064, 0.5919], [0.0064, 1.802, 0.8354], [0.5919, 0.8354, -1.4916]], "total_site_moment_bohr_magnetons": 0.0, "start_made_by": "relaxation in the learned potential PET-OMat", "start_angstrom": {"symbols": ["Mo", "Mo", "Mo", "Mo", "Mo", "Mo", "Mo", "Mo", "Mo", "Mo", "Mo", "Mo", "Mo", "Mo", "Mo", "Mo", "Mo", "Mo", "Mo", "Mo", "Mo", "Mo", "Mo", "Mo", "Mo", "Mo", "Mo", "Mo", "Mo", "Mo", "Mo", "Mo", "Mo", "Mo", "Mo", "Mo", "Mo", "Mo", "Mo", "Mo", "Mo", "Mo", "Mo", "Mo", "Mo", "Mo", "Mo", "Mo", "Mo", "Mo", "Mo", "Mo", "Mo", "Mo", "Mo", "Na", "Mo", "Mo", "Mo", "Mo", "Mo", "Mo", "Mo", "Mo", "Mo", "Mo", "Mo", "Mo", "Mo", "Mo", "Mo", "Mo", "Mo", "Mo", "Mo", "Mo", "Mo", "Mo", "Mo", "Mo", "Mo", "Mo", "Mo", "Mo"], "cell": [[9.4533, 0.0, 0.0], [0.0, 7.046074, 0.0], [0.0, -3.053299, 20.233088]], "positions": [[2.992687, 3.649631, 15.791584], [1.433373, 1.493847, 16.316623], [2.973686, -0.533793, 17.061261], [1.414824, 4.374742, 17.805774], [2.995428, 2.251951, 18.486222], [1.422167, 0.159366, 19.163558], [2.99276, -1.930227, 19.887703], [1.417317, 6.047812, 0.333941], [3.003575, 3.934778, 1.070696], [1.421376, 1.851916, 1.761031], [2.993636, -0.275285, 2.428352], [1.400316, 4.651196, 3.104149], [3.023915, 2.58718, 3.968006], [1.414697, 0.476019, 4.436599], [1.338973, -1.206303, 15.014222], [1.480343, 3.20707, 13.791135], [9.353167, 0.944187, 13.546251], [1.581167, -1.199522, 12.573421], [9.423729, 3.682229, 11.790563], [1.525107, 1.54903, 11.235029], [9.421076, -0.511627, 10.545222], [1.542864, 4.344644, 9.730405], [9.403933, 2.27277, 9.054672], [1.536331, 0.139811, 8.478933], [-0.016041, 5.029895, 7.678342], [1.482639, 2.921599, 6.750901], [9.340748, 0.652342, 6.47589], [2.760955, 5.207456, 5.217469], [6.141347, 3.663651, 15.788566], [4.582773, 1.499576, 16.329326], [6.126966, -0.533009, 17.059556], [4.565129, 4.378302, 17.802609], [6.148026, 2.259719, 18.481825], [4.57555, 0.163854, 19.174428], [6.143967, -1.938882, 19.897524], [4.568794, 6.044689, 0.342879], [6.148817, 3.941524, 1.053862], [4.57553, 1.845185, 1.753373], [6.141474, -0.299998, 2.444288], [4.534256, 4.620947, 3.141961], [6.160023, 2.576225, 3.880337], [4.552745, 0.44936, 4.425459], [4.48738, -1.202112, 14.997785], [4.627491, 3.204146, 13.801035], [3.065412, 0.944187, 13.546251], [4.725374, -1.210629, 12.55371], [3.102234, 3.682229, 11.790563], [4.674775, 1.547375, 11.257955], [3.117952, -0.511627, 10.545222], [4.697472, 4.350967, 9.746654], [3.099581, 2.27277, 9.054672], [4.696276, 0.156858, 8.488135], [3.178375, 5.029895, 7.678342], [4.602436, 2.906297, 6.785458], [3.073238, 0.652342, 6.47589], [6.065623, 5.190452, 5.366205], [9.290008, 3.649631, 15.791584], [7.737273, 1.499576, 16.329326], [9.280246, -0.533793, 17.061261], [7.717819, 4.378302, 17.802609], [9.300624, 2.251951, 18.486222], [7.722085, 0.163854, 19.174428], [9.295175, -1.930227, 19.887703], [7.71914, 6.044689, 0.342879], [9.294059, 3.934778, 1.070696], [7.720522, 1.845185, 1.753373], [9.289313, -0.275285, 2.428352], [7.719676, 4.620947, 3.141961], [9.296132, 2.58718, 3.968006], [7.729949, 0.44936, 4.425459], [7.643866, -1.202112, 14.997785], [7.786496, 3.204146, 13.801035], [6.209289, 0.934946, 14.026158], [7.890261, -1.210629, 12.55371], [6.262981, 3.672884, 11.809171], [7.828739, 1.547375, 11.257955], [6.269514, -0.500493, 10.579935], [7.841557, 4.350967, 9.746654], [6.251757, 2.259476, 9.106546], [7.829687, 0.156858, 8.488135], [6.307817, 5.04719, 7.900577], [7.816143, 2.906297, 6.785458], [6.206993, 0.857065, 6.461322], [9.370292, 5.207456, 5.217469]]}, "relaxed_by_dft_angstrom": {"symbols": ["Mo", "Mo", "Mo", "Mo", "Mo", "Mo", "Mo", "Mo", "Mo", "Mo", "Mo", "Mo", "Mo", "Mo", "Mo", "Mo", "Mo", "Mo", "Mo", "Mo", "Mo", "Mo", "Mo", "Mo", "Mo", "Mo", "Mo", "Mo", "Mo", "Mo", "Mo", "Mo", "Mo", "Mo", "Mo", "Mo", "Mo", "Mo", "Mo", "Mo", "Mo", "Mo", "Mo", "Mo", "Mo", "Mo", "Mo", "Mo", "Mo", "Mo", "Mo", "Mo", "Mo", "Mo", "Mo", "Na", "Mo", "Mo", "Mo", "Mo", "Mo", "Mo", "Mo", "Mo", "Mo", "Mo", "Mo", "Mo", "Mo", "Mo", "Mo", "Mo", "Mo", "Mo", "Mo", "Mo", "Mo", "Mo", "Mo", "Mo", "Mo", "Mo", "Mo", "Mo"], "cell": [[9.4533, 0.0, 0.0], [0.0, 7.046074, 0.0], [0.0, -3.053299, 20.233088]], "positions": [[2.958542, 3.660662, 15.78591], [1.400905, 1.510118, 16.314218], [2.943892, -0.525418, 17.053968], [1.383115, 4.376556, 17.799291], [2.970115, 2.255258, 18.488014], [1.402587, 0.163456, 19.164057], [2.97433, -1.928187, 19.881705], [1.401828, 6.053171, 0.33754], [2.986207, 3.931935, 1.076973], [1.4131, 1.843743, 1.767698], [2.990333, -0.276599, 2.429966], [1.413802, 4.643328, 3.117542], [3.023128, 2.589457, 3.975336], [1.433475, 0.46343, 4.438731], [1.267736, -1.198266, 15.020679], [1.474566, 3.184889, 13.775378], [9.357792, 0.922974, 13.558131], [1.663449, -1.217536, 12.579656], [9.448733, 3.674063, 11.780205], [1.549102, 1.525863, 11.235068], [9.461515, -0.517327, 10.533665], [1.562909, 4.329391, 9.744595], [9.427678, 2.258773, 9.042795], [1.542384, 0.123916, 8.468196], [-0.018733, 5.027442, 7.665874], [1.506461, 2.945378, 6.743713], [9.35885, 0.684047, 6.47032], [2.801056, 5.236699, 5.229324], [6.111016, 3.693554, 15.773669], [4.551496, 1.522186, 16.325314], [6.092203, -0.519102, 17.055084], [4.532339, 4.379463, 17.797439], [6.118686, 2.270576, 18.474046], [4.555122, 0.167557, 19.176015], [6.1262, -1.934659, 19.888553], [4.552716, 6.04907, 0.344861], [6.132576, 3.942619, 1.042561], [4.568614, 1.838351, 1.755443], [6.143347, -0.302772, 2.44838], [4.54391, 4.620177, 3.130471], [6.15457, 2.578275, 3.863215], [4.580219, 0.438968, 4.439374], [4.402637, -1.209546, 15.007936], [4.61554, 3.178206, 13.791793], [3.073227, 0.928776, 13.56015], [4.814301, -1.2295, 12.57279], [3.127459, 3.672232, 11.781331], [4.693363, 1.527155, 11.252694], [3.152979, -0.517665, 10.544183], [4.72025, 4.340235, 9.753582], [3.124489, 2.256982, 9.051091], [4.713632, 0.136573, 8.464751], [3.157721, 5.032237, 7.706784], [4.629215, 2.940356, 6.810713], [3.087772, 0.704276, 6.469842], [6.093967, 5.208233, 5.365111], [9.260371, 3.666762, 15.779083], [7.69955, 1.521035, 16.328501], [9.24005, -0.520249, 17.057588], [7.688398, 4.378552, 17.801319], [9.272817, 2.258216, 18.487397], [7.69834, 0.16808, 19.173603], [9.28, -1.927312, 19.880151], [7.70191, 6.04892, 0.342943], [9.281179, 3.933431, 1.077526], [7.707805, 1.83733, 1.752462], [9.294988, -0.274833, 2.423907], [7.720576, 4.61665, 3.123507], [9.300815, 2.576143, 3.965718], [7.748456, 0.434224, 4.440406], [7.591543, -1.213333, 15.02692], [7.782918, 3.149734, 13.793745], [6.198295, 0.897171, 14.065497], [7.97684, -1.229182, 12.558423], [6.28866, 3.652137, 11.813763], [7.860719, 1.521339, 11.251337], [6.307373, -0.507844, 10.598922], [7.859632, 4.333172, 9.75141], [6.273877, 2.254238, 9.114077], [7.823617, 0.135749, 8.476301], [6.298547, 5.06352, 7.920248], [7.841664, 2.948151, 6.803522], [6.226535, 0.972582, 6.441623], [9.387282, 5.226171, 5.181974]]}}, {"cell": "Σ5(210) tilt boundary with one Na", "site": "in place of one Mo, 0.1 Å from site 4, 12 neighbours at 2.56–3.31 Å and the next at 3.76", "energy_from_the_grain_eV": -1.129, "k_mesh": [4, 5, 2], "energy_eV": -413778.2183326821, "stress_GPa": [[1.4913, -0.0381, 0.4833], [-0.0381, 1.7541, -0.2413], [0.4833, -0.2413, -1.662]], "total_site_moment_bohr_magnetons": 0.0, "start_made_by": "relaxation in the learned potential PET-OMat", "start_angstrom": {"symbols": ["Mo", "Mo", "Mo", "Mo", "Mo", "Mo", "Mo", "Mo", "Mo", "Mo", "Mo", "Mo", "Mo", "Mo", "Mo", "Mo", "Mo", "Mo", "Mo", "Mo", "Mo", "Mo", "Mo", "Mo", "Na", "Mo", "Mo", "Mo", "Mo", "Mo", "Mo", "Mo", "Mo", "Mo", "Mo", "Mo", "Mo", "Mo", "Mo", "Mo", "Mo", "Mo", "Mo", "Mo", "Mo", "Mo", "Mo", "Mo", "Mo", "Mo", "Mo", "Mo", "Mo", "Mo", "Mo", "Mo", "Mo", "Mo", "Mo", "Mo", "Mo", "Mo", "Mo", "Mo", "Mo", "Mo", "Mo", "Mo", "Mo", "Mo", "Mo", "Mo", "Mo", "Mo", "Mo", "Mo", "Mo", "Mo", "Mo", "Mo", "Mo", "Mo", "Mo", "Mo"], "cell": [[9.4533, 0.0, 0.0], [0.0, 7.046074, 0.0], [0.0, -3.053299, 20.233088]], "positions": [[2.992979, 3.577182, 15.826887], [1.434544, 1.422759, 16.31644], [2.975806, -0.626034, 17.094285], [1.414533, 4.282701, 17.832436], [2.997349, 2.149841, 18.494012], [1.423747, 0.055979, 19.190422], [2.995376, -2.054416, 19.915026], [1.419712, 5.916839, 0.36553], [3.002073, 3.815743, 1.076555], [1.4238, 1.713163, 1.772844], [2.989996, -0.40941, 2.459805], [1.399201, 4.50555, 3.19103], [3.012109, 2.447598, 3.928875], [1.403513, 0.296559, 4.49662], [1.341263, -1.211631, 15.032527], [1.479544, 3.316292, 13.809816], [9.360389, 1.056454, 13.579877], [1.578998, -1.06439, 12.608519], [9.414081, 3.830229, 11.814804], [1.522225, 1.691494, 11.269067], [9.420614, -0.368392, 10.568015], [1.55606, 4.488511, 9.793852], [9.402857, 2.431259, 9.096612], [1.553698, 0.338134, 8.536999], [0.005617, 5.150556, 7.638071], [1.539564, 3.013358, 6.175602], [9.358093, 0.948068, 6.510423], [2.902253, 5.152311, 5.290379], [6.138614, 3.577182, 15.826887], [4.584473, 1.421059, 16.31995], [6.127026, -0.626034, 17.094285], [4.565924, 4.283498, 17.834416], [6.147603, 2.149841, 18.494012], [4.573267, 0.058581, 19.197866], [6.141457, -2.054416, 19.915026], [4.568417, 5.91454, 0.370082], [6.144461, 3.815743, 1.076555], [4.572476, 1.712826, 1.778599], [6.141852, -0.40941, 2.459805], [4.551416, 4.497646, 3.20329], [6.156837, 2.447598, 3.928875], [4.565797, 0.293907, 4.49363], [4.490073, -1.209062, 15.032617], [4.631443, 3.304153, 13.817921], [3.058468, 1.065464, 13.606547], [4.732267, -1.068002, 12.602975], [3.107915, 3.819388, 11.794805], [4.676207, 1.69389, 11.25344], [3.119451, -0.355527, 10.582508], [4.693964, 4.500708, 9.773523], [3.087961, 2.432506, 9.043863], [4.687431, 0.323457, 8.520717], [3.220615, 5.205228, 7.777208], [4.633739, 3.057307, 6.819592], [3.050212, 0.761312, 6.487911], [6.077893, 5.152311, 5.290379], [9.292447, 3.577557, 15.830736], [7.734401, 1.422759, 16.31644], [9.278066, -0.62296, 17.090699], [7.717315, 4.282701, 17.832436], [9.299126, 2.148316, 18.492789], [7.722787, 0.055979, 19.190422], [9.295067, -2.053416, 19.899788], [7.717122, 5.916839, 0.36553], [9.299917, 3.814505, 1.065449], [7.721151, 1.713163, 1.772844], [9.292574, -0.402009, 2.434189], [7.70363, 4.50555, 3.19103], [9.311123, 2.426895, 3.8793], [7.728081, 0.296559, 4.49662], [7.638882, -1.211631, 15.032527], [7.783341, 3.316292, 13.809816], [6.209009, 1.065464, 13.606547], [7.885535, -1.06439, 12.608519], [6.266947, 3.819388, 11.794805], [7.830188, 1.691494, 11.269067], [6.268476, -0.355527, 10.582508], [7.831867, 4.488511, 9.793852], [6.264452, 2.432506, 9.043863], [7.821163, 0.338134, 8.536999], [6.243918, 5.205228, 7.777208], [7.727914, 3.013358, 6.175602], [6.212674, 0.761312, 6.487911], [9.216723, 5.159834, 5.097587]]}, "relaxed_by_dft_angstrom": {"symbols": ["Mo", "Mo", "Mo", "Mo", "Mo", "Mo", "Mo", "Mo", "Mo", "Mo", "Mo", "Mo", "Mo", "Mo", "Mo", "Mo", "Mo", "Mo", "Mo", "Mo", "Mo", "Mo", "Mo", "Mo", "Na", "Mo", "Mo", "Mo", "Mo", "Mo", "Mo", "Mo", "Mo", "Mo", "Mo", "Mo", "Mo", "Mo", "Mo", "Mo", "Mo", "Mo", "Mo", "Mo", "Mo", "Mo", "Mo", "Mo", "Mo", "Mo", "Mo", "Mo", "Mo", "Mo", "Mo", "Mo", "Mo", "Mo", "Mo", "Mo", "Mo", "Mo", "Mo", "Mo", "Mo", "Mo", "Mo", "Mo", "Mo", "Mo", "Mo", "Mo", "Mo", "Mo", "Mo", "Mo", "Mo", "Mo", "Mo", "Mo", "Mo", "Mo", "Mo", "Mo"], "cell": [[9.4533, 0.0, 0.0], [0.0, 7.046074, 0.0], [0.0, -3.053299, 20.233088]], "positions": [[2.97234, 3.551141, 15.831214], [1.418139, 1.39989, 16.315055], [2.92861, -0.652192, 17.096717], [1.386409, 4.261744, 17.836925], [2.976395, 2.124222, 18.491487], [1.406056, 0.030135, 19.190989], [2.976095, -2.080211, 19.90892], [1.402593, 5.892192, 0.367698], [2.984972, 3.785851, 1.075634], [1.409639, 1.675473, 1.777633], [2.985467, -0.432343, 2.460078], [1.402069, 4.471137, 3.183028], [2.993008, 2.392323, 3.921994], [1.404953, 0.245908, 4.537738], [1.241189, -1.224295, 15.022007], [1.497666, 3.320166, 13.818967], [9.373724, 1.069208, 13.562627], [1.649152, -1.033536, 12.602404], [9.442844, 3.874721, 11.832534], [1.550114, 1.726626, 11.270646], [9.458775, -0.347926, 10.552546], [1.592222, 4.530862, 9.805981], [9.429639, 2.459952, 9.126054], [1.553899, 0.369901, 8.522287], [0.027752, 5.167581, 7.620296], [1.549321, 3.050919, 6.125968], [9.35701, 1.079289, 6.541323], [2.948316, 5.135993, 5.245104], [6.119304, 3.55997, 15.826507], [4.564839, 1.40056, 16.314724], [6.081352, -0.648903, 17.094144], [4.5369, 4.262869, 17.839731], [6.125011, 2.12687, 18.488528], [4.554087, 0.035283, 19.19274], [6.119932, -2.080682, 19.909489], [4.552333, 5.886943, 0.372348], [6.122904, 3.786391, 1.072662], [4.560779, 1.674731, 1.77389], [6.13753, -0.43444, 2.462889], [4.563922, 4.454509, 3.198556], [6.151667, 2.395217, 3.91881], [4.575172, 0.253727, 4.507615], [4.389739, -1.217046, 15.028438], [4.641376, 3.314747, 13.827931], [3.071297, 1.076229, 13.595087], [4.806718, -1.032409, 12.618921], [3.141297, 3.85489, 11.801356], [4.705944, 1.722599, 11.252035], [3.156358, -0.323704, 10.584672], [4.721605, 4.538261, 9.782437], [3.109631, 2.47272, 9.045351], [4.69928, 0.341894, 8.531389], [3.238687, 5.252899, 7.764479], [4.653718, 3.116258, 6.846681], [3.061808, 0.820022, 6.505441], [6.110556, 5.147395, 5.278146], [9.272996, 3.552846, 15.836275], [7.715768, 1.404651, 16.311914], [9.234697, -0.644579, 17.094003], [7.689945, 4.263334, 17.836118], [9.276672, 2.125358, 18.493625], [7.702177, 0.032217, 19.190708], [9.27412, -2.079487, 19.893222], [7.7008, 5.892777, 0.368552], [9.280408, 3.786548, 1.061553], [7.708001, 1.678518, 1.778046], [9.287571, -0.421613, 2.432211], [7.720447, 4.471529, 3.184491], [9.300082, 2.38192, 3.868921], [7.741827, 0.244222, 4.53101], [7.555908, -1.212754, 15.030011], [7.792893, 3.332358, 13.82107], [6.221357, 1.084479, 13.616262], [7.951824, -1.03622, 12.601619], [6.296168, 3.851039, 11.801896], [7.863935, 1.725214, 11.273393], [6.30445, -0.321063, 10.590184], [7.859185, 4.528098, 9.808218], [6.282788, 2.462216, 9.049164], [7.833697, 0.361618, 8.526611], [6.262202, 5.251849, 7.798222], [7.698653, 3.075299, 6.114111], [6.195596, 0.815685, 6.502271], [9.264868, 5.165823, 5.065167]]}}, {"cell": "Σ5(210) tilt boundary with one Na", "site": "in place of one Mo, 0.2 Å from site 2, 16 neighbours at 2.88–3.62 Å and the next at 4.49", "energy_from_the_grain_eV": -1.09, "k_mesh": [4, 5, 2], "energy_eV": -413778.2002980899, "stress_GPa": [[1.3083, -0.0374, 0.2964], [-0.0374, 1.8944, 0.7834], [0.2964, 0.7834, -1.0825]], "total_site_moment_bohr_magnetons": 0.0, "start_made_by": "relaxation in the learned potential PET-OMat", "start_angstrom": {"symbols": ["Mo", "Mo", "Mo", "Mo", "Mo", "Mo", "Mo", "Mo", "Mo", "Mo", "Mo", "Mo", "Mo", "Mo", "Mo", "Mo", "Mo", "Mo", "Mo", "Mo", "Mo", "Mo", "Mo", "Mo", "Mo", "Mo", "Mo", "Mo", "Mo", "Mo", "Mo", "Mo", "Mo", "Mo", "Mo", "Mo", "Mo", "Mo", "Mo", "Mo", "Mo", "Mo", "Mo", "Mo", "Mo", "Mo", "Mo", "Mo", "Mo", "Mo", "Mo", "Mo", "Mo", "Na", "Mo", "Mo", "Mo", "Mo", "Mo", "Mo", "Mo", "Mo", "Mo", "Mo", "Mo", "Mo", "Mo", "Mo", "Mo", "Mo", "Mo", "Mo", "Mo", "Mo", "Mo", "Mo", "Mo", "Mo", "Mo", "Mo", "Mo", "Mo", "Mo", "Mo"], "cell": [[9.4533, 0.0, 0.0], [0.0, 7.046074, 0.0], [0.0, -3.053299, 20.233088]], "positions": [[2.990425, 3.613789, 15.806885], [1.433242, 1.461024, 16.317778], [2.975848, -0.572714, 17.071872], [1.413857, 4.337489, 17.816883], [2.996535, 2.210013, 18.486059], [1.421985, 0.118442, 19.181499], [2.993484, -1.981362, 19.900333], [1.41738, 5.99577, 0.350856], [3.000228, 3.891981, 1.06235], [1.423791, 1.803342, 1.771688], [2.988516, -0.33963, 2.434005], [1.3975, 4.590595, 3.164845], [2.980298, 2.529063, 3.89266], [1.413589, 0.407861, 4.459267], [1.34074, -1.214389, 15.021102], [1.479499, 3.255696, 13.798884], [9.360389, 1.008571, 13.619031], [1.578109, -1.14113, 12.590295], [9.414081, 3.741613, 11.787789], [1.524644, 1.613798, 11.246888], [9.420614, -0.453364, 10.56064], [1.542139, 4.407434, 9.74602], [9.402857, 2.346311, 9.058007], [1.535861, 0.213421, 8.511323], [0.005617, 5.091137, 7.682725], [1.494306, 2.944811, 6.762025], [9.358093, 0.690288, 6.491269], [2.792923, 5.233016, 5.255952], [6.141169, 3.613789, 15.806885], [4.584473, 1.460409, 16.316], [6.126984, -0.572714, 17.071872], [4.565924, 4.334874, 17.817959], [6.148417, 2.210013, 18.486059], [4.573267, 0.11875, 19.180729], [6.14335, -1.981362, 19.900333], [4.568417, 5.988056, 0.358624], [6.146307, 3.891981, 1.06235], [4.572476, 1.795287, 1.764646], [6.143332, -0.33963, 2.434005], [4.551416, 4.579241, 3.20295], [6.188649, 2.529063, 3.89266], [4.565797, 0.373097, 4.438504], [4.490073, -1.21106, 15.020846], [4.631443, 3.262204, 13.801604], [3.057668, 1.010147, 13.605403], [4.732267, -1.14691, 12.587928], [3.110431, 3.742161, 11.794567], [4.676207, 1.609742, 11.26176], [3.11485, -0.448345, 10.585503], [4.693964, 4.407956, 9.746701], [3.086726, 2.334275, 9.066345], [4.687431, 0.217469, 8.535558], [3.094423, 5.132808, 7.740719], [4.633739, 3.042967, 6.46999], [3.050729, 0.612859, 6.488348], [6.187224, 5.233016, 5.255952], [9.292447, 3.613833, 15.806628], [7.735704, 1.461024, 16.317778], [9.278066, -0.571222, 17.068252], [7.717992, 4.337489, 17.816883], [9.299126, 2.209012, 18.487602], [7.724549, 0.118442, 19.181499], [9.295067, -1.980512, 19.896796], [7.719454, 5.99577, 0.350856], [9.299917, 3.892397, 1.07476], [7.721161, 1.803342, 1.771688], [9.292574, -0.322699, 2.444785], [7.705332, 4.590595, 3.164845], [9.311123, 2.55943, 3.959147], [7.718006, 0.407861, 4.459267], [7.639407, -1.214389, 15.021102], [7.783387, 3.255696, 13.798884], [6.209811, 1.010147, 13.605403], [7.886425, -1.14113, 12.590295], [6.264431, 3.742161, 11.794567], [7.82777, 1.613798, 11.246888], [6.273078, -0.448345, 10.585503], [7.84579, 4.407434, 9.74602], [6.265689, 2.334275, 9.066345], [7.839001, 0.213421, 8.511323], [6.370112, 5.132808, 7.740719], [7.773173, 2.944811, 6.762025], [6.212158, 0.612859, 6.488348], [9.216723, 5.19311, 5.255879]]}, "relaxed_by_dft_angstrom": {"symbols": ["Mo", "Mo", "Mo", "Mo", "Mo", "Mo", "Mo", "Mo", "Mo", "Mo", "Mo", "Mo", "Mo", "Mo", "Mo", "Mo", "Mo", "Mo", "Mo", "Mo", "Mo", "Mo", "Mo", "Mo", "Mo", "Mo", "Mo", "Mo", "Mo", "Mo", "Mo", "Mo", "Mo", "Mo", "Mo", "Mo", "Mo", "Mo", "Mo", "Mo", "Mo", "Mo", "Mo", "Mo", "Mo", "Mo", "Mo", "Mo", "Mo", "Mo", "Mo", "Mo", "Mo", "Na", "Mo", "Mo", "Mo", "Mo", "Mo", "Mo", "Mo", "Mo", "Mo", "Mo", "Mo", "Mo", "Mo", "Mo", "Mo", "Mo", "Mo", "Mo", "Mo", "Mo", "Mo", "Mo", "Mo", "Mo", "Mo", "Mo", "Mo", "Mo", "Mo", "Mo"], "cell": [[9.4533, 0.0, 0.0], [0.0, 7.046074, 0.0], [0.0, -3.053299, 20.233088]], "positions": [[2.948294, 3.640862, 15.795729], [1.383184, 1.48523, 16.318689], [2.910422, -0.54896, 17.063569], [1.356051, 4.35627, 17.809651], [2.943448, 2.233369, 18.483771], [1.371732, 0.138302, 19.179349], [2.942856, -1.965034, 19.895772], [1.368319, 6.01244, 0.351632], [2.95356, 3.907545, 1.060531], [1.379998, 1.819867, 1.768371], [2.950533, -0.328302, 2.439789], [1.354488, 4.607268, 3.178122], [2.944961, 2.546291, 3.904792], [1.389168, 0.403579, 4.451561], [1.227153, -1.20356, 15.018083], [1.491315, 3.222754, 13.794882], [9.396857, 0.983999, 13.648491], [1.726989, -1.171343, 12.60383], [9.487067, 3.713702, 11.787519], [1.597943, 1.580017, 11.254035], [9.515476, -0.480757, 10.571912], [1.628743, 4.381323, 9.761659], [9.476815, 2.317871, 9.058585], [1.594874, 0.181677, 8.513771], [0.107972, 5.071568, 7.706692], [1.539595, 2.944463, 6.804383], [9.393805, 0.70602, 6.488838], [2.757967, 5.227837, 5.285513], [6.098662, 3.640721, 15.793853], [4.534174, 1.483621, 16.316131], [6.061365, -0.548296, 17.062501], [4.508128, 4.354571, 17.811446], [6.094946, 2.233068, 18.480452], [4.520815, 0.139433, 19.177775], [6.092341, -1.963123, 19.889545], [4.517786, 6.010053, 0.357173], [6.1005, 3.910852, 1.054217], [4.528062, 1.812201, 1.757079], [6.101749, -0.320307, 2.428918], [4.49895, 4.584438, 3.203057], [6.174629, 2.550381, 3.882437], [4.543342, 0.409487, 4.439445], [4.379246, -1.200429, 15.0182], [4.64421, 3.225816, 13.795353], [3.0967, 0.989376, 13.646749], [4.878779, -1.174141, 12.595567], [3.183366, 3.714886, 11.797837], [4.748899, 1.574285, 11.259257], [3.212083, -0.472489, 10.591134], [4.778418, 4.374386, 9.735907], [3.153271, 2.295943, 9.074657], [4.746909, 0.192568, 8.507684], [3.166958, 5.121395, 7.772557], [4.665532, 3.03037, 6.472964], [3.050397, 0.628269, 6.472049], [6.114039, 5.279049, 5.24811], [9.248443, 3.641602, 15.796176], [7.687171, 1.484292, 16.318264], [9.213238, -0.545847, 17.061061], [7.660747, 4.356586, 17.80748], [9.246967, 2.232399, 18.485427], [7.673274, 0.139662, 19.175169], [9.246369, -1.961287, 19.88994], [7.668509, 6.016394, 0.344391], [9.254096, 3.911303, 1.071159], [7.674736, 1.823514, 1.756492], [9.255086, -0.310437, 2.438225], [7.657823, 4.608847, 3.145154], [9.292987, 2.592214, 3.960531], [7.711252, 0.43935, 4.434439], [7.530384, -1.2015, 15.018898], [7.792636, 3.225429, 13.790493], [6.241842, 0.981307, 13.619262], [8.0278, -1.17362, 12.604299], [6.332247, 3.711711, 11.785595], [7.899062, 1.573948, 11.24709], [6.368114, -0.480962, 10.580375], [7.935159, 4.373999, 9.758981], [6.34635, 2.29821, 9.055811], [7.908392, 0.164426, 8.508349], [6.476899, 5.076838, 7.723327], [7.828291, 2.934043, 6.791752], [6.271873, 0.598751, 6.473696], [9.097591, 5.202585, 5.274406]]}}], "run_times": ["r²SCAN equation of state in the DFT code (1 atoms): 13 s on 16 vCPUs (Intel Xeon).", "vibrations with the learned potential PET-OMat (128 atoms): 84 s on 16 vCPUs (AMD EPYC).", "search for sites, and vibrations, with the learned potential PET-OMat, 4 runs (84 to 128 atoms): 74 to 236 s each on 16 vCPUs (AMD EPYC).", "r²SCAN relaxation, 10 runs (84 to 128 atoms): 46 to 847 s each on 16 vCPUs (AMD EPYC, Intel Xeon).", "search for the boundary's structure with the learned potential PET-OMat, 3 runs (84 to 108 atoms): 34 to 50 s each on 16 vCPUs (AMD EPYC).", "r²SCAN relaxation, 3 runs (96 atoms): 144 to 514 s each on 60 vCPUs (AMD EPYC)."]}